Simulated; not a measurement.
{"material": "W in Co at 800 K", "family": "solutes at the grain boundaries of liners, plugs and other chip metals", "design": {"metal": "Co", "solute": "W", "kelvin": 800}, "subject": "A solute's segregation to high-angle grain boundaries of a metal", "method": "The DFT code: r²SCAN with PAW at 420 eV and Gaussian smearing of 0.2 eV, extrapolated to none, with spin where the host is Co, and a starting spin on solutes that may keep one. One solute lies in a crystal of 96 to 128 atoms, or at one of three high-angle boundaries in a periodic bicrystal of 80 to 112. The learned potential PET-OMat (or PET-MAD, for Ti, and for O and F in Co, Mo and W) picks up to four sites at each, and DFT relaxes them. The boundaries' widths, the harmonic vibrations and the thermal expansion come from such a potential. White and Coghlan's isotherm combines the sites. Each energy is corrected, from DFT's stress, for the strain that the cell would release if the grain could swell or the boundary widen. The boundary's stiffness is the potential's.", "check_against_measurements": {"summary": "No usable free energy of one solute was found measured in any of these metals, so the checks are on others. On fourteen pairs in Cu, Ni, Al, Pt and Nb, the change between two solutes was 0.28 eV off, against 0.46 for predicting no change, and on ten in Fe it was 0.55 against 0.35, mostly since P and S were 1.1 and 0.7 eV too strong, with nearly every large change in the right direction. The measured values were about 0.6 of ours, so the error grows with the strength. Four pairs in hcp metals were checked, which is too few for a verdict. Ca and Y in Mg (−0.37 and −0.25 eV) were near the −0.32 and −0.27 that we derived from single boundaries' profiles (Mouhib 2024, whose own value from the peak is about −0.16, and Robson 2016). Co and Cr in Zr were too strong by 1.2 and 0.5 eV, against tracer diffusion's −0.07 and 0 (Corvalán Moya 2007), and the cause is unchecked. In an as-grown Ru film, which needn't be at equilibrium, one impurity that segregates in our calculation wasn't enriched at the boundaries (Wang and co-workers). Nothing checks the deepest site or the added volume, and the clean boundaries' energies, which the reports print, failed a check against hot metals, by threefold in W and Mo.", "properties": {"free energy of segregation to the boundaries": {"bar": "unchecked", "least_change_taken_as_resolved": "0.7 eV"}}, "failed": {"a clean boundary's energy": "an error in a change of 0.60 in the logarithm, against a bar of 0.30 and 0.50 for predicting no change"}}, "limits": "Three ordered boundaries stand for a polycrystal's. The sites fill independently, so solutes neither attract nor repel one another, beyond their own images 5 to 10 Å away. Whether the solute would dissolve or precipitate isn't tested. A site is set aside if the boundary rebuilds around it and stays so without the solute. In the small cell one grain can slide about 1 Å towards a solute. Such sites are kept, and their number is rough. A solute with no preference comes out near −0.05 eV, since the sites that are counted can make several monolayers. The boundaries in Ti, hcp Co and Au include twins or other boundaries of low energy, since some that are more general rebuild in the potential. r²SCAN in the DFT code gives hcp Co a fault of −75 mJ/m², against a measured 27 (Korner 1983), and magnetises Pd, which is held nonmagnetic here. The causes are unchecked. A solute with spin starts from one state in each cell, and no lower one is sought. In test cells of non-magnetic metals, of which only Cu's had a grain boundary, other starts lowered none by more than 0.13 eV, except Co in Au (0.7 eV). At the twist boundaries of Ti and hcp Co, the k-mesh lacks some of the cell's symmetry along its long axis, which the DFT code may warn of. The effect wasn't measured.", "values": [{"property": "volume that one dissolved atom adds", "value": 4.712, "unit": "Å³"}, {"property": "free energy of segregation to the boundaries", "value": -0.334, "unit": "eV"}, {"property": "segregation energy at the deepest site that was calculated", "value": -0.733, "unit": "eV"}], "free_energy_of_segregation_eV_by_kelvin": {"400": -0.316, "500": -0.317, "600": -0.321, "700": -0.327, "800": -0.334, "900": -0.341}, "report": "Co is fcc here, with a = 3.514 Å and a bulk modulus of 210 GPa, and is ferromagnetic, with 1.95 µB an atom.\nIn the grain, W (in place of one Co, 12 neighbours at 2.54 Å and the next at 3.51, -0.2 µB) changes the volume by +4.71 Å³, or +43% of one Co atom's. The learned potential PET-OMat relaxed that cell, and r²SCAN relaxed it further.\nThe energy to move one W from the grain to each site, without vibrations, so that a negative one attracts it. The learned potential PET-OMat picked and first relaxed these sites, and r²SCAN in the DFT code relaxed them further wherever its forces asked for that. A site's number names a place in that clean boundary, and is the same for every solute in this metal. Its count can take in other sites that are nearly alike.\n  Σ5(210) tilt, clean 1.48 J/m² at 0 K:\n    -0.34 eV, counted as 7.2 sites/nm² (in place of one Co, 0.0 Å from site 3, 12 neighbours at 2.61–2.65 Å and the next at 3.45, -0.3 µB)\n    -0.31 eV, counted as 14.5 sites/nm² (in place of one Co, 0.3 Å from site 2, 12 neighbours at 2.47–2.94 Å and the next at 3.20, -0.2 µB)\n    -0.01 eV, counted as 14.5 sites/nm² (in place of one Co, 0.1 Å from site 4, 12 neighbours at 2.45–2.61 Å and the next at 3.32, -0.3 µB)\n  Σ5(310) tilt, clean 1.42 J/m² at 0 K:\n    -0.73 eV, counted as 5.1 sites/nm² (in place of one Co, 0.0 Å from site 2, 14 neighbours at 2.52–2.78 Å and the next at 3.49, -0.2 µB)\n    -0.14 eV, counted as 10.2 sites/nm² (in place of one Co, 0.1 Å from site 5, 12 neighbours at 2.41–2.87 Å and the next at 3.39, -0.2 µB)\n    -0.08 eV, counted as 10.2 sites/nm² (in place of one Co, 0.1 Å from site 4, 12 neighbours at 2.42–2.75 Å and the next at 3.34, -0.2 µB)\n  Σ5(100) twist, clean 1.22 J/m² at 0 K:\n    -0.33 eV, counted as 6.5 sites/nm² (in place of one Co, with the grains slid, 12 neighbours at 2.58–2.64 Å and the next at 3.39, -0.2 µB)\n    +0.00 eV, counted as 19.4 sites/nm² (in place of one Co, 0.1 Å from site 6, with like sites only 2.45 Å apart, 12 neighbours at 2.45–2.59 Å and the next at 3.45, -0.3 µB)\nTo the three boundaries together, at 800 K and a quarter of a monolayer, the free energy of segregation is -0.33 eV. It would be -0.31 without the vibrations and thermal expansion, which are the learned potential's, on the structures that it relaxed.", "cells": [{"cell": "clean grain", "dft_version": "0.2.0", "k_mesh": [6, 6, 6], "energy_eV": -554207.6411889852, "stress_GPa": [[0.1289, 0.0, -0.0], [0.0, 0.1289, 0.0], [-0.0, 0.0, 0.1289]], "total_site_moment_bohr_magnetons": 210.28, "start_made_by": "the ideal lattice", "start_angstrom": {"symbols": ["Co", "Co", "Co", "Co", "Co", "Co", "Co", "Co", "Co", "Co", "Co", "Co", "Co", "Co", "Co", "Co", "Co", "Co", "Co", "Co", "Co", "Co", "Co", "Co", "Co", "Co", "Co", "Co", "Co", "Co", "Co", "Co", "Co", "Co", "Co", "Co", "Co", "Co", "Co", "Co", "Co", "Co", "Co", "Co", "Co", "Co", "Co", "Co", "Co", "Co", "Co", "Co", "Co", "Co", "Co", "Co", "Co", "Co", "Co", "Co", "Co", "Co", "Co", "Co", "Co", "Co", "Co", "Co", "Co", "Co", "Co", "Co", "Co", "Co", "Co", "Co", "Co", "Co", "Co", "Co", "Co", "Co", "Co", "Co", "Co", "Co", "Co", "Co", "Co", "Co", "Co", "Co", "Co", "Co", "Co", "Co", "Co", "Co", "Co", "Co", "Co", "Co", "Co", "Co", "Co", "Co", "Co", "Co"], "cell": [[10.5414, 0.0, 0.0], [0.0, 10.5414, 0.0], [0.0, 0.0, 10.5414]], "positions": [[0.0, 0.0, 0.0], [0.0, 1.7569, 1.7569], [1.7569, 0.0, 1.7569], [1.7569, 1.7569, 0.0], [0.0, 0.0, 3.5138], [0.0, 1.7569, 5.2707], [1.7569, 0.0, 5.2707], [1.7569, 1.7569, 3.5138], [0.0, 0.0, 7.0276], [0.0, 1.7569, 8.7845], [1.7569, 0.0, 8.7845], [1.7569, 1.7569, 7.0276], [0.0, 3.5138, 0.0], [0.0, 5.2707, 1.7569], [1.7569, 3.5138, 1.7569], [1.7569, 5.2707, 0.0], [0.0, 3.5138, 3.5138], [0.0, 5.2707, 5.2707], [1.7569, 3.5138, 5.2707], [1.7569, 5.2707, 3.5138], [0.0, 3.5138, 7.0276], [0.0, 5.2707, 8.7845], [1.7569, 3.5138, 8.7845], [1.7569, 5.2707, 7.0276], [0.0, 7.0276, 0.0], [0.0, 8.7845, 1.7569], [1.7569, 7.0276, 1.7569], [1.7569, 8.7845, 0.0], [0.0, 7.0276, 3.5138], [0.0, 8.7845, 5.2707], [1.7569, 7.0276, 5.2707], [1.7569, 8.7845, 3.5138], [0.0, 7.0276, 7.0276], [0.0, 8.7845, 8.7845], [1.7569, 7.0276, 8.7845], [1.7569, 8.7845, 7.0276], [3.5138, 0.0, 0.0], [3.5138, 1.7569, 1.7569], [5.2707, 0.0, 1.7569], [5.2707, 1.7569, 0.0], [3.5138, 0.0, 3.5138], [3.5138, 1.7569, 5.2707], [5.2707, 0.0, 5.2707], [5.2707, 1.7569, 3.5138], [3.5138, 0.0, 7.0276], [3.5138, 1.7569, 8.7845], [5.2707, 0.0, 8.7845], [5.2707, 1.7569, 7.0276], [3.5138, 3.5138, 0.0], [3.5138, 5.2707, 1.7569], [5.2707, 3.5138, 1.7569], [5.2707, 5.2707, 0.0], [3.5138, 3.5138, 3.5138], [3.5138, 5.2707, 5.2707], [5.2707, 3.5138, 5.2707], [5.2707, 5.2707, 3.5138], [3.5138, 3.5138, 7.0276], [3.5138, 5.2707, 8.7845], [5.2707, 3.5138, 8.7845], [5.2707, 5.2707, 7.0276], [3.5138, 7.0276, 0.0], [3.5138, 8.7845, 1.7569], [5.2707, 7.0276, 1.7569], [5.2707, 8.7845, 0.0], [3.5138, 7.0276, 3.5138], [3.5138, 8.7845, 5.2707], [5.2707, 7.0276, 5.2707], [5.2707, 8.7845, 3.5138], [3.5138, 7.0276, 7.0276], [3.5138, 8.7845, 8.7845], [5.2707, 7.0276, 8.7845], [5.2707, 8.7845, 7.0276], [7.0276, 0.0, 0.0], [7.0276, 1.7569, 1.7569], [8.7845, 0.0, 1.7569], [8.7845, 1.7569, 0.0], [7.0276, 0.0, 3.5138], [7.0276, 1.7569, 5.2707], [8.7845, 0.0, 5.2707], [8.7845, 1.7569, 3.5138], [7.0276, 0.0, 7.0276], [7.0276, 1.7569, 8.7845], [8.7845, 0.0, 8.7845], [8.7845, 1.7569, 7.0276], [7.0276, 3.5138, 0.0], [7.0276, 5.2707, 1.7569], [8.7845, 3.5138, 1.7569], [8.7845, 5.2707, 0.0], [7.0276, 3.5138, 3.5138], [7.0276, 5.2707, 5.2707], [8.7845, 3.5138, 5.2707], [8.7845, 5.2707, 3.5138], [7.0276, 3.5138, 7.0276], [7.0276, 5.2707, 8.7845], [8.7845, 3.5138, 8.7845], [8.7845, 5.2707, 7.0276], [7.0276, 7.0276, 0.0], [7.0276, 8.7845, 1.7569], [8.7845, 7.0276, 1.7569], [8.7845, 8.7845, 0.0], [7.0276, 7.0276, 3.5138], [7.0276, 8.7845, 5.2707], [8.7845, 7.0276, 5.2707], [8.7845, 8.7845, 3.5138], [7.0276, 7.0276, 7.0276], [7.0276, 8.7845, 8.7845], [8.7845, 7.0276, 8.7845], [8.7845, 8.7845, 7.0276]]}, "relaxed_by_dft_angstrom": {"symbols": ["Co", "Co", "Co", "Co", "Co", "Co", "Co", "Co", "Co", "Co", "Co", "Co", "Co", "Co", "Co", "Co", "Co", "Co", "Co", "Co", "Co", "Co", "Co", "Co", "Co", "Co", "Co", "Co", "Co", "Co", "Co", "Co", "Co", "Co", "Co", "Co", "Co", "Co", "Co", "Co", "Co", "Co", "Co", "Co", "Co", "Co", "Co", "Co", "Co", "Co", "Co", "Co", "Co", "Co", "Co", "Co", "Co", "Co", "Co", "Co", "Co", "Co", "Co", "Co", "Co", "Co", "Co", "Co", "Co", "Co", "Co", "Co", "Co", "Co", "Co", "Co", "Co", "Co", "Co", "Co", "Co", "Co", "Co", "Co", "Co", "Co", "Co", "Co", "Co", "Co", "Co", "Co", "Co", "Co", "Co", "Co", "Co", "Co", "Co", "Co", "Co", "Co", "Co", "Co", "Co", "Co", "Co", "Co"], "cell": [[10.5414, 0.0, 0.0], [0.0, 10.5414, 0.0], [0.0, 0.0, 10.5414]], "positions": [[0.0, 0.0, 0.0], [0.0, 1.7569, 1.7569], [1.7569, 0.0, 1.7569], [1.7569, 1.7569, 0.0], [0.0, 0.0, 3.5138], [0.0, 1.7569, 5.2707], [1.7569, 0.0, 5.2707], [1.7569, 1.7569, 3.5138], [0.0, 0.0, 7.0276], [0.0, 1.7569, 8.7845], [1.7569, 0.0, 8.7845], [1.7569, 1.7569, 7.0276], [0.0, 3.5138, 0.0], [0.0, 5.2707, 1.7569], [1.7569, 3.5138, 1.7569], [1.7569, 5.2707, 0.0], [0.0, 3.5138, 3.5138], [0.0, 5.2707, 5.2707], [1.7569, 3.5138, 5.2707], [1.7569, 5.2707, 3.5138], [0.0, 3.5138, 7.0276], [0.0, 5.2707, 8.7845], [1.7569, 3.5138, 8.7845], [1.7569, 5.2707, 7.0276], [0.0, 7.0276, 0.0], [0.0, 8.7845, 1.7569], [1.7569, 7.0276, 1.7569], [1.7569, 8.7845, 0.0], [0.0, 7.0276, 3.5138], [0.0, 8.7845, 5.2707], [1.7569, 7.0276, 5.2707], [1.7569, 8.7845, 3.5138], [0.0, 7.0276, 7.0276], [0.0, 8.7845, 8.7845], [1.7569, 7.0276, 8.7845], [1.7569, 8.7845, 7.0276], [3.5138, 0.0, 0.0], [3.5138, 1.7569, 1.7569], [5.2707, 0.0, 1.7569], [5.2707, 1.7569, 0.0], [3.5138, 0.0, 3.5138], [3.5138, 1.7569, 5.2707], [5.2707, 0.0, 5.2707], [5.2707, 1.7569, 3.5138], [3.5138, 0.0, 7.0276], [3.5138, 1.7569, 8.7845], [5.2707, 0.0, 8.7845], [5.2707, 1.7569, 7.0276], [3.5138, 3.5138, 0.0], [3.5138, 5.2707, 1.7569], [5.2707, 3.5138, 1.7569], [5.2707, 5.2707, 0.0], [3.5138, 3.5138, 3.5138], [3.5138, 5.2707, 5.2707], [5.2707, 3.5138, 5.2707], [5.2707, 5.2707, 3.5138], [3.5138, 3.5138, 7.0276], [3.5138, 5.2707, 8.7845], [5.2707, 3.5138, 8.7845], [5.2707, 5.2707, 7.0276], [3.5138, 7.0276, 0.0], [3.5138, 8.7845, 1.7569], [5.2707, 7.0276, 1.7569], [5.2707, 8.7845, 0.0], [3.5138, 7.0276, 3.5138], [3.5138, 8.7845, 5.2707], [5.2707, 7.0276, 5.2707], [5.2707, 8.7845, 3.5138], [3.5138, 7.0276, 7.0276], [3.5138, 8.7845, 8.7845], [5.2707, 7.0276, 8.7845], [5.2707, 8.7845, 7.0276], [7.0276, 0.0, 0.0], [7.0276, 1.7569, 1.7569], [8.7845, 0.0, 1.7569], [8.7845, 1.7569, 0.0], [7.0276, 0.0, 3.5138], [7.0276, 1.7569, 5.2707], [8.7845, 0.0, 5.2707], [8.7845, 1.7569, 3.5138], [7.0276, 0.0, 7.0276], [7.0276, 1.7569, 8.7845], [8.7845, 0.0, 8.7845], [8.7845, 1.7569, 7.0276], [7.0276, 3.5138, 0.0], [7.0276, 5.2707, 1.7569], [8.7845, 3.5138, 1.7569], [8.7845, 5.2707, 0.0], [7.0276, 3.5138, 3.5138], [7.0276, 5.2707, 5.2707], [8.7845, 3.5138, 5.2707], [8.7845, 5.2707, 3.5138], [7.0276, 3.5138, 7.0276], [7.0276, 5.2707, 8.7845], [8.7845, 3.5138, 8.7845], [8.7845, 5.2707, 7.0276], [7.0276, 7.0276, 0.0], [7.0276, 8.7845, 1.7569], [8.7845, 7.0276, 1.7569], [8.7845, 8.7845, 0.0], [7.0276, 7.0276, 3.5138], [7.0276, 8.7845, 5.2707], [8.7845, 7.0276, 5.2707], [8.7845, 8.7845, 3.5138], [7.0276, 7.0276, 7.0276], [7.0276, 8.7845, 8.7845], [8.7845, 7.0276, 8.7845], [8.7845, 8.7845, 7.0276]]}}, {"cell": "grain with one W", "site": "in place of one Co, 12 neighbours at 2.54 Å and the next at 3.51, -0.2 µB", "energy_from_the_grain_eV": 0.0, "dft_version": "0.2.0", "k_mesh": [6, 6, 6], "energy_eV": -559472.1269186254, "stress_GPa": [[-0.7155, -0.0, 0.0], [-0.0, -0.7155, 0.0], [0.0, 0.0, -0.7155]], "total_site_moment_bohr_magnetons": 206.5, "start_made_by": "relaxation in the learned potential PET-OMat", "start_angstrom": {"symbols": ["W", "Co", "Co", "Co", "Co", "Co", "Co", "Co", "Co", "Co", "Co", "Co", "Co", "Co", "Co", "Co", "Co", "Co", "Co", "Co", "Co", "Co", "Co", "Co", "Co", "Co", "Co", "Co", "Co", "Co", "Co", "Co", "Co", "Co", "Co", "Co", "Co", "Co", "Co", "Co", "Co", "Co", "Co", "Co", "Co", "Co", "Co", "Co", "Co", "Co", "Co", "Co", "Co", "Co", "Co", "Co", "Co", "Co", "Co", "Co", "Co", "Co", "Co", "Co", "Co", "Co", "Co", "Co", "Co", "Co", "Co", "Co", "Co", "Co", "Co", "Co", "Co", "Co", "Co", "Co", "Co", "Co", "Co", "Co", "Co", "Co", "Co", "Co", "Co", "Co", "Co", "Co", "Co", "Co", "Co", "Co", "Co", "Co", "Co", "Co", "Co", "Co", "Co", "Co", "Co", "Co", "Co", "Co"], "cell": [[10.5414, 0.0, 0.0], [0.0, 10.5414, 0.0], [0.0, 0.0, 10.5414]], "positions": [[0.001141, 0.002503, 0.005775], [0.001141, 1.793988, 1.79726], [1.792626, 0.002503, 1.79726], [1.792626, 1.793988, 0.005775], [0.001141, 0.002503, 3.511725], [0.001141, 1.759886, 5.276475], [1.758525, 0.002503, 5.276475], [1.763094, 1.764455, 3.524136], [0.001141, 0.002503, 7.041225], [0.001141, 1.793988, 8.75569], [1.792626, 0.002503, 8.75569], [1.763094, 1.764455, 7.028814], [0.001141, 3.508453, 0.005775], [0.001141, 5.273203, 1.763158], [1.763094, 3.520864, 1.767727], [1.758525, 5.273203, 0.005775], [0.001141, 3.526965, 3.530237], [0.001141, 5.273203, 5.276475], [1.761347, 3.520057, 5.276475], [1.761347, 5.273203, 3.523329], [0.001141, 3.526965, 7.022713], [0.001141, 5.273203, 8.789792], [1.763094, 3.520864, 8.785223], [1.761347, 5.273203, 7.029621], [0.001141, 7.037953, 0.005775], [0.001141, 8.752418, 1.79726], [1.763094, 7.025542, 1.767727], [1.792626, 8.752418, 0.005775], [0.001141, 7.019441, 3.530237], [0.001141, 8.78652, 5.276475], [1.761347, 7.026349, 5.276475], [1.763094, 8.781951, 3.524136], [0.001141, 7.019441, 7.022713], [0.001141, 8.752418, 8.75569], [1.763094, 7.025542, 8.785223], [1.763094, 8.781951, 7.028814], [3.507092, 0.002503, 0.005775], [3.519503, 1.764455, 1.767727], [5.271841, 0.002503, 1.763158], [5.271841, 1.759886, 0.005775], [3.525603, 0.002503, 3.530237], [3.518696, 1.762709, 5.276475], [5.271841, 0.002503, 5.276475], [5.271841, 1.762709, 3.523329], [3.525603, 0.002503, 7.022713], [3.519503, 1.764455, 8.785223], [5.271841, 0.002503, 8.789792], [5.271841, 1.762709, 7.029621], [3.525603, 3.526965, 0.005775], [3.518696, 5.273203, 1.765981], [5.271841, 3.520057, 1.765981], [5.271841, 5.273203, 0.005775], [3.51751, 3.518872, 3.522144], [3.517057, 5.273203, 5.276475], [5.271841, 3.518419, 5.276475], [5.271841, 5.273203, 3.521691], [3.51751, 3.518872, 7.030806], [3.518696, 5.273203, 8.786969], [5.271841, 3.520057, 8.786969], [5.271841, 5.273203, 7.031259], [3.525603, 7.019441, 0.005775], [3.519503, 8.781951, 1.767727], [5.271841, 7.026349, 1.765981], [5.271841, 8.78652, 0.005775], [3.51751, 7.027534, 3.522144], [3.518696, 8.783697, 5.276475], [5.271841, 7.027987, 5.276475], [5.271841, 8.783697, 3.523329], [3.51751, 7.027534, 7.030806], [3.519503, 8.781951, 8.785223], [5.271841, 7.026349, 8.786969], [5.271841, 8.783697, 7.029621], [7.036591, 0.002503, 0.005775], [7.02418, 1.764455, 1.767727], [8.751057, 0.002503, 1.79726], [8.751057, 1.793988, 0.005775], [7.01808, 0.002503, 3.530237], [7.024987, 1.762709, 5.276475], [8.785158, 0.002503, 5.276475], [8.780589, 1.764455, 3.524136], [7.01808, 0.002503, 7.022713], [7.02418, 1.764455, 8.785223], [8.751057, 0.002503, 8.75569], [8.780589, 1.764455, 7.028814], [7.01808, 3.526965, 0.005775], [7.024987, 5.273203, 1.765981], [8.780589, 3.520864, 1.767727], [8.785158, 5.273203, 0.005775], [7.026172, 3.518872, 3.522144], [7.026625, 5.273203, 5.276475], [8.782335, 3.520057, 5.276475], [8.782335, 5.273203, 3.523329], [7.026172, 3.518872, 7.030806], [7.024987, 5.273203, 8.786969], [8.780589, 3.520864, 8.785223], [8.782335, 5.273203, 7.029621], [7.01808, 7.019441, 0.005775], [7.02418, 8.781951, 1.767727], [8.780589, 7.025542, 1.767727], [8.751057, 8.752418, 0.005775], [7.026172, 7.027534, 3.522144], [7.024987, 8.783697, 5.276475], [8.782335, 7.026349, 5.276475], [8.780589, 8.781951, 3.524136], [7.026172, 7.027534, 7.030806], [7.02418, 8.781951, 8.785223], [8.780589, 7.025542, 8.785223], [8.780589, 8.781951, 7.028814]]}, "relaxed_by_dft_angstrom": {"symbols": ["W", "Co", "Co", "Co", "Co", "Co", "Co", "Co", "Co", "Co", "Co", "Co", "Co", "Co", "Co", "Co", "Co", "Co", "Co", "Co", "Co", "Co", "Co", "Co", "Co", "Co", "Co", "Co", "Co", "Co", "Co", "Co", "Co", "Co", "Co", "Co", "Co", "Co", "Co", "Co", "Co", "Co", "Co", "Co", "Co", "Co", "Co", "Co", "Co", "Co", "Co", "Co", "Co", "Co", "Co", "Co", "Co", "Co", "Co", "Co", "Co", "Co", "Co", "Co", "Co", "Co", "Co", "Co", "Co", "Co", "Co", "Co", "Co", "Co", "Co", "Co", "Co", "Co", "Co", "Co", "Co", "Co", "Co", "Co", "Co", "Co", "Co", "Co", "Co", "Co", "Co", "Co", "Co", "Co", "Co", "Co", "Co", "Co", "Co", "Co", "Co", "Co", "Co", "Co", "Co", "Co", "Co", "Co"], "cell": [[10.5414, 0.0, 0.0], [0.0, 10.5414, 0.0], [0.0, 0.0, 10.5414]], "positions": [[0.001141, 0.002503, 0.005775], [0.001141, 1.798207, 1.801479], [1.796845, 0.002503, 1.801479], [1.796845, 1.798207, 0.005775], [0.001141, 0.002503, 3.512811], [0.001141, 1.759628, 5.276475], [1.758267, 0.002503, 5.276475], [1.763842, 1.765203, 3.523435], [0.001141, 0.002503, 7.040139], [0.001141, 1.798207, 8.751471], [1.796845, 0.002503, 8.751471], [1.763842, 1.765203, 7.029515], [0.001141, 3.509539, 0.005775], [0.001141, 5.273203, 1.7629], [1.763842, 3.520163, 1.768475], [1.758267, 5.273203, 0.005775], [0.001141, 3.528027, 3.531299], [0.001141, 5.273203, 5.276475], [1.761274, 3.521498, 5.276475], [1.761274, 5.273203, 3.52477], [0.001141, 3.528027, 7.021651], [0.001141, 5.273203, 8.79005], [1.763842, 3.520163, 8.784475], [1.761274, 5.273203, 7.02818], [0.001141, 7.036867, 0.005775], [0.001141, 8.748199, 1.801479], [1.763842, 7.026243, 1.768475], [1.796845, 8.748199, 0.005775], [0.001141, 7.018379, 3.531299], [0.001141, 8.786778, 5.276475], [1.761274, 7.024908, 5.276475], [1.763842, 8.781203, 3.523435], [0.001141, 7.018379, 7.021651], [0.001141, 8.748199, 8.751471], [1.763842, 7.026243, 8.784475], [1.763842, 8.781203, 7.029515], [3.508177, 0.002503, 0.005775], [3.518802, 1.765203, 1.768475], [5.271841, 0.002503, 1.7629], [5.271841, 1.759628, 0.005775], [3.526665, 0.002503, 3.531299], [3.520136, 1.762636, 5.276475], [5.271841, 0.002503, 5.276475], [5.271841, 1.762636, 3.52477], [3.526665, 0.002503, 7.021651], [3.518802, 1.765203, 8.784475], [5.271841, 0.002503, 8.79005], [5.271841, 1.762636, 7.02818], [3.526665, 3.528027, 0.005775], [3.520136, 5.273203, 1.765908], [5.271841, 3.521498, 1.765908], [5.271841, 5.273203, 0.005775], [3.518684, 3.520046, 3.523318], [3.517355, 5.273203, 5.276475], [5.271841, 3.518716, 5.276475], [5.271841, 5.273203, 3.521988], [3.518684, 3.520046, 7.029632], [3.520136, 5.273203, 8.787042], [5.271841, 3.521498, 8.787042], [5.271841, 5.273203, 7.030962], [3.526665, 7.018379, 0.005775], [3.518802, 8.781203, 1.768475], [5.271841, 7.024908, 1.765908], [5.271841, 8.786778, 0.005775], [3.518684, 7.02636, 3.523318], [3.520136, 8.78377, 5.276475], [5.271841, 7.02769, 5.276475], [5.271841, 8.78377, 3.52477], [3.518684, 7.02636, 7.029632], [3.518802, 8.781203, 8.784475], [5.271841, 7.024908, 8.787042], [5.271841, 8.78377, 7.02818], [7.035506, 0.002503, 0.005775], [7.024881, 1.765203, 1.768475], [8.746838, 0.002503, 1.801479], [8.746838, 1.798207, 0.005775], [7.017018, 0.002503, 3.531299], [7.023547, 1.762636, 5.276475], [8.785416, 0.002503, 5.276475], [8.779841, 1.765203, 3.523435], [7.017018, 0.002503, 7.021651], [7.024881, 1.765203, 8.784475], [8.746838, 0.002503, 8.751471], [8.779841, 1.765203, 7.029515], [7.017018, 3.528027, 0.005775], [7.023547, 5.273203, 1.765908], [8.779841, 3.520163, 1.768475], [8.785416, 5.273203, 0.005775], [7.024999, 3.520046, 3.523318], [7.026328, 5.273203, 5.276475], [8.782408, 3.521498, 5.276475], [8.782408, 5.273203, 3.52477], [7.024999, 3.520046, 7.029632], [7.023547, 5.273203, 8.787042], [8.779841, 3.520163, 8.784475], [8.782408, 5.273203, 7.02818], [7.017018, 7.018379, 0.005775], [7.024881, 8.781203, 1.768475], [8.779841, 7.026243, 1.768475], [8.746838, 8.748199, 0.005775], [7.024999, 7.02636, 3.523318], [7.023547, 8.78377, 5.276475], [8.782408, 7.024908, 5.276475], [8.779841, 8.781203, 3.523435], [7.024999, 7.02636, 7.029632], [7.024881, 8.781203, 8.784475], [8.779841, 7.026243, 8.784475], [8.779841, 8.781203, 7.029515]]}}, {"cell": "clean Σ5(210) tilt boundary", "dft_version": "0.2.0", "k_mesh": [5, 4, 2], "energy_eV": -451566.4246210194, "stress_GPa": [[1.6314, -0.0106, 0.0351], [-0.0106, 3.216, 0.0229], [0.0351, 0.0229, 0.1059]], "total_site_moment_bohr_magnetons": 171.86, "start_made_by": "relaxation in the learned potential PET-OMat", "start_angstrom": {"symbols": ["Co", "Co", "Co", "Co", "Co", "Co", "Co", "Co", "Co", "Co", "Co", "Co", "Co", "Co", "Co", "Co", "Co", "Co", "Co", "Co", "Co", "Co", "Co", "Co", "Co", "Co", "Co", "Co", "Co", "Co", "Co", "Co", "Co", "Co", "Co", "Co", "Co", "Co", "Co", "Co", "Co", "Co", "Co", "Co", "Co", "Co", "Co", "Co", "Co", "Co", "Co", "Co", "Co", "Co", "Co", "Co", "Co", "Co", "Co", "Co", "Co", "Co", "Co", "Co", "Co", "Co", "Co", "Co", "Co", "Co", "Co", "Co", "Co", "Co", "Co", "Co", "Co", "Co", "Co", "Co", "Co", "Co", "Co", "Co", "Co", "Co", "Co", "Co"], "cell": [[7.0276, 0.0, 0.0], [0.0, 7.857096, -0.0], [-1.7569, -0.78571, 17.805987]], "positions": [[1.753147, 3.133728, 14.070207], [3.510207, 4.693011, 14.590036], [1.753363, 6.259583, 15.442981], [1.753302, 3.944539, 16.295298], [3.510115, 5.486709, 17.005949], [5.267083, -0.78548, 17.817278], [1.753352, 1.585137, 0.82262], [3.510165, 3.127307, 1.533271], [3.510104, 0.812263, 2.385587], [1.75326, 2.378835, 3.238532], [3.510319, 3.938118, 3.758361], [1.752694, 5.520577, 12.975297], [1.753119, 3.137698, 11.877654], [3.509909, 4.696283, 11.354159], [3.509965, 2.325697, 10.513047], [1.753144, 3.947771, 9.649158], [1.753283, 1.571649, 8.914284], [3.510322, 3.124075, 8.17941], [1.753502, 4.74615, 7.315522], [1.753558, 2.375563, 6.474409], [3.510348, 3.934149, 5.950914], [3.510773, 1.551269, 4.853271], [3.510047, 7.062276, 14.070207], [5.267107, 0.764463, 14.590036], [3.510263, 2.331036, 15.442981], [3.510202, 0.015991, 16.295298], [5.267015, 1.558161, 17.005949], [-0.003617, 3.143068, 17.817278], [3.510252, 5.513685, 0.82262], [5.267065, 7.055855, 1.533271], [5.267004, 4.740811, 2.385587], [3.51016, 6.307383, 3.238532], [5.267219, 0.00957, 3.758361], [3.509594, 1.59203, 12.975297], [3.510019, 7.066245, 11.877654], [5.266809, 0.767735, 11.354159], [5.266865, 6.254244, 10.513047], [3.510044, 0.019223, 9.649158], [3.510183, 5.500197, 8.914284], [5.267222, 7.052623, 8.17941], [3.510402, 0.817602, 7.315522], [3.510458, 6.304111, 6.474409], [5.267248, 0.005601, 5.950914], [5.267673, 5.479817, 4.853271], [5.266947, 3.133728, 14.070207], [-0.003593, 4.693011, 14.590036], [5.267163, 6.259583, 15.442981], [5.267102, 3.944539, 16.295298], [-0.003685, 5.486709, 17.005949], [1.753283, -0.78548, 17.817278], [5.267152, 1.585137, 0.82262], [-0.003635, 3.127307, 1.533271], [-0.003696, 0.812263, 2.385587], [5.26706, 2.378835, 3.238532], [-0.003481, 3.938118, 3.758361], [5.266494, 5.520577, 12.975297], [5.266919, 3.137698, 11.877654], [-0.003891, 4.696283, 11.354159], [-0.003835, 2.325697, 10.513047], [5.266944, 3.947771, 9.649158], [5.267083, 1.571649, 8.914284], [-0.003478, 3.124075, 8.17941], [5.267302, 4.74615, 7.315522], [5.267358, 2.375563, 6.474409], [-0.003452, 3.934149, 5.950914], [-0.003027, 1.551269, 4.853271], [-0.003753, 7.062276, 14.070207], [1.753307, 0.764463, 14.590036], [-0.003537, 2.331036, 15.442981], [-0.003598, 0.015991, 16.295298], [1.753215, 1.558161, 17.005949], [3.510183, 3.143068, 17.817278], [-0.003548, 5.513685, 0.82262], [1.753265, 7.055855, 1.533271], [1.753204, 4.740811, 2.385587], [-0.00364, 6.307383, 3.238532], [1.753419, 0.00957, 3.758361], [-0.004206, 1.59203, 12.975297], [-0.003781, 7.066245, 11.877654], [1.753009, 0.767735, 11.354159], [1.753065, 6.254244, 10.513047], [-0.003756, 0.019223, 9.649158], [-0.003617, 5.500197, 8.914284], [1.753422, 7.052623, 8.17941], [-0.003398, 0.817602, 7.315522], [-0.003342, 6.304111, 6.474409], [1.753448, 0.005601, 5.950914], [1.753873, 5.479817, 4.853271]]}, "relaxed_by_dft_angstrom": {"symbols": ["Co", "Co", "Co", "Co", "Co", "Co", "Co", "Co", "Co", "Co", "Co", "Co", "Co", "Co", "Co", "Co", "Co", "Co", "Co", "Co", "Co", "Co", "Co", "Co", "Co", "Co", "Co", "Co", "Co", "Co", "Co", "Co", "Co", "Co", "Co", "Co", "Co", "Co", "Co", "Co", "Co", "Co", "Co", "Co", "Co", "Co", "Co", "Co", "Co", "Co", "Co", "Co", "Co", "Co", "Co", "Co", "Co", "Co", "Co", "Co", "Co", "Co", "Co", "Co", "Co", "Co", "Co", "Co", "Co", "Co", "Co", "Co", "Co", "Co", "Co", "Co", "Co", "Co", "Co", "Co", "Co", "Co", "Co", "Co", "Co", "Co", "Co", "Co"], "cell": [[7.0276, 0.0, 0.0], [0.0, 7.857096, 0.0], [-1.7569, -0.78571, 17.805987]], "positions": [[1.753403, 3.126752, 14.063715], [3.510309, 4.68473, 14.605615], [1.753304, 6.254845, 15.459917], [1.75337, 3.94184, 16.287407], [3.510266, 5.491234, 17.007361], [5.267083, -0.78548, 17.817278], [1.753201, 1.580612, 0.821207], [3.510097, 3.130007, 1.541161], [3.510163, 0.817001, 2.368651], [1.753158, 2.387116, 3.222953], [3.510063, 3.945094, 3.764853], [1.753025, 5.52484, 12.976732], [1.752983, 3.131037, 11.879602], [3.509924, 4.687573, 11.351225], [3.509956, 2.321942, 10.498071], [1.753191, 3.946679, 9.653115], [1.753283, 1.571649, 8.914284], [3.510276, 3.125167, 8.175454], [1.753511, 4.749904, 7.330497], [1.753543, 2.384273, 6.477343], [3.510484, 3.940809, 5.948966], [3.510442, 1.547006, 4.851836], [3.510303, 7.0553, 14.063715], [5.267209, 0.756182, 14.605615], [3.510204, 2.326297, 15.459917], [3.51027, 0.013292, 16.287407], [5.267166, 1.562686, 17.007361], [-0.003617, 3.143068, 17.817278], [3.510101, 5.50916, 0.821207], [5.266997, 7.058555, 1.541161], [5.267063, 4.745549, 2.368651], [3.510058, 6.315664, 3.222953], [5.266963, 0.016546, 3.764853], [3.509925, 1.596292, 12.976732], [3.509883, 7.059585, 11.879602], [5.266824, 0.759025, 11.351225], [5.266856, 6.25049, 10.498071], [3.510091, 0.018131, 9.653115], [3.510183, 5.500197, 8.914284], [5.267176, 7.053715, 8.175454], [3.510411, 0.821356, 7.330497], [3.510443, 6.312821, 6.477343], [5.267384, 0.012261, 5.948966], [5.267342, 5.475554, 4.851836], [5.267203, 3.126752, 14.063715], [-0.003491, 4.68473, 14.605615], [5.267104, 6.254845, 15.459917], [5.26717, 3.94184, 16.287407], [-0.003534, 5.491234, 17.007361], [1.753283, -0.78548, 17.817278], [5.267001, 1.580612, 0.821207], [-0.003703, 3.130007, 1.541161], [-0.003637, 0.817001, 2.368651], [5.266958, 2.387116, 3.222953], [-0.003737, 3.945094, 3.764853], [5.266825, 5.52484, 12.976732], [5.266783, 3.131037, 11.879602], [-0.003876, 4.687573, 11.351225], [-0.003844, 2.321942, 10.498071], [5.266991, 3.946679, 9.653115], [5.267083, 1.571649, 8.914284], [-0.003524, 3.125167, 8.175454], [5.267311, 4.749904, 7.330497], [5.267343, 2.384273, 6.477343], [-0.003316, 3.940809, 5.948966], [-0.003358, 1.547006, 4.851836], [-0.003497, 7.0553, 14.063715], [1.753409, 0.756182, 14.605615], [-0.003596, 2.326297, 15.459917], [-0.00353, 0.013292, 16.287407], [1.753366, 1.562686, 17.007361], [3.510183, 3.143068, 17.817278], [-0.003699, 5.50916, 0.821207], [1.753197, 7.058555, 1.541161], [1.753263, 4.745549, 2.368651], [-0.003742, 6.315664, 3.222953], [1.753163, 0.016546, 3.764853], [-0.003875, 1.596292, 12.976732], [-0.003917, 7.059585, 11.879602], [1.753024, 0.759025, 11.351225], [1.753056, 6.25049, 10.498071], [-0.003709, 0.018131, 9.653115], [-0.003617, 5.500197, 8.914284], [1.753376, 7.053715, 8.175454], [-0.003389, 0.821356, 7.330497], [-0.003357, 6.312821, 6.477343], [1.753584, 0.012261, 5.948966], [1.753542, 5.475554, 4.851836]]}}, {"cell": "Σ5(210) tilt boundary with one W", "site": "in place of one Co, 0.0 Å from site 3, 12 neighbours at 2.61–2.65 Å and the next at 3.45, -0.3 µB", "energy_from_the_grain_eV": -0.34, "dft_version": "0.2.0", "k_mesh": [5, 4, 2], "energy_eV": -456831.25029142253, "stress_GPa": [[0.9308, -0.0098, 0.0053], [-0.0098, 2.5745, -0.006], [0.0053, -0.006, -0.884]], "total_site_moment_bohr_magnetons": 168.07, "start_made_by": "relaxation in the learned potential PET-OMat", "start_angstrom": {"symbols": ["Co", "Co", "Co", "Co", "Co", "Co", "Co", "Co", "Co", "Co", "Co", "Co", "Co", "Co", "Co", "Co", "Co", "Co", "Co", "Co", "Co", "Co", "Co", "Co", "Co", "Co", "Co", "Co", "Co", "Co", "Co", "Co", "Co", "Co", "Co", "Co", "Co", "Co", "Co", "Co", "Co", "Co", "Co", "Co", "Co", "Co", "Co", "Co", "Co", "Co", "Co", "Co", "Co", "Co", "Co", "Co", "Co", "Co", "Co", "Co", "Co", "Co", "Co", "Co", "Co", "Co", "Co", "Co", "Co", "Co", "Co", "Co", "Co", "Co", "Co", "Co", "Co", "W", "Co", "Co", "Co", "Co", "Co", "Co", "Co", "Co", "Co", "Co"], "cell": [[7.0276, 0.0, 0.0], [0.0, 7.857096, 0.0], [-1.7569, -0.78571, 17.805987]], "positions": [[1.793783, 3.137502, 14.078086], [3.51027, 4.703416, 14.660239], [1.74985, 6.247681, 15.467451], [1.74849, 3.937836, 16.308726], [3.510001, 5.486644, 17.029716], [5.2702, -0.790517, 17.829498], [1.752951, 1.578965, 0.836246], [3.51056, 3.130259, 1.560218], [3.509486, 0.817525, 2.377475], [1.753335, 2.38954, 3.234028], [3.509658, 3.950888, 3.773642], [1.778429, 5.517017, 12.981558], [1.79475, 3.14382, 11.875861], [3.509155, 4.71066, 11.305482], [3.509699, 2.323403, 10.465886], [1.748531, 3.949164, 9.644049], [1.751596, 1.581104, 8.894762], [3.510331, 3.13397, 8.165416], [1.752558, 4.759479, 7.329598], [1.753961, 2.395638, 6.460387], [3.510645, 3.955653, 5.951159], [3.509858, 1.549974, 4.852047], [3.511071, 7.061004, 14.073073], [5.249952, 0.752658, 14.674853], [3.50961, 2.323188, 15.503977], [3.509597, -0.001632, 16.31905], [5.26841, 1.562192, 17.036115], [-0.003897, 3.143727, 17.845055], [3.509506, 5.509355, 0.837024], [5.266686, 7.060213, 1.552659], [5.266388, 4.749329, 2.382494], [3.50954, 6.319932, 3.233804], [5.267044, 0.02029, 3.7716], [3.510855, 1.581691, 12.981004], [3.510587, 7.06899, 11.879989], [5.251269, 0.760821, 11.290237], [5.270969, 6.248002, 10.502305], [3.509939, 0.010935, 9.632557], [3.510454, 5.504696, 8.903918], [5.272517, 7.057242, 8.176834], [3.510507, 0.830499, 7.322841], [3.510275, 6.324194, 6.477773], [5.26943, 0.018847, 5.953053], [5.268086, 5.483715, 4.856912], [5.226585, 3.136679, 14.078367], [-0.004098, 4.658046, 14.575863], [5.270474, 6.247403, 15.468492], [5.271518, 3.937557, 16.308526], [-0.003582, 5.485072, 17.011364], [1.749486, -0.79067, 17.829461], [5.266769, 1.579327, 0.840103], [-0.004678, 3.12999, 1.55903], [-0.00313, 0.817833, 2.37816], [5.266283, 2.390714, 3.237662], [-0.003348, 3.949964, 3.770661], [5.241591, 5.516774, 12.981942], [5.225491, 3.144971, 11.875518], [-0.003869, 4.663885, 11.39389], [-0.003398, 2.345916, 10.465582], [5.271963, 3.948868, 9.643695], [5.268995, 1.581319, 8.894257], [-0.00361, 3.133758, 8.156429], [5.268424, 4.759289, 7.329166], [5.266079, 2.395641, 6.459248], [-0.002718, 3.955735, 5.947651], [-0.002441, 1.550945, 4.853378], [-0.003828, 7.044345, 14.07248], [1.770326, 0.753016, 14.672401], [-0.003326, 2.3428, 15.504818], [-0.003607, 0.013211, 16.295208], [1.751925, 1.562369, 17.036597], [3.509792, 3.143178, 17.839345], [-0.003598, 5.509266, 0.837008], [1.752864, 7.055851, 1.549942], [1.753547, 4.748327, 2.384087], [-0.00367, 6.319745, 3.233636], [1.75321, 0.019259, 3.771091], [-0.0048, 1.615553, 12.981531], [-0.003358, 7.049912, 11.881517], [1.768241, 0.761169, 11.291821], [1.749169, 6.248873, 10.501724], [-0.003637, 0.026895, 9.657362], [-0.003488, 5.501476, 8.924318], [1.748361, 7.057391, 8.176574], [-0.003222, 0.830858, 7.32653], [-0.003943, 6.320139, 6.481746], [1.752249, 0.018821, 5.95283], [1.752983, 5.484484, 4.858546]]}, "relaxed_by_dft_angstrom": {"symbols": ["Co", "Co", "Co", "Co", "Co", "Co", "Co", "Co", "Co", "Co", "Co", "Co", "Co", "Co", "Co", "Co", "Co", "Co", "Co", "Co", "Co", "Co", "Co", "Co", "Co", "Co", "Co", "Co", "Co", "Co", "Co", "Co", "Co", "Co", "Co", "Co", "Co", "Co", "Co", "Co", "Co", "Co", "Co", "Co", "Co", "Co", "Co", "Co", "Co", "Co", "Co", "Co", "Co", "Co", "Co", "Co", "Co", "Co", "Co", "Co", "Co", "Co", "Co", "Co", "Co", "Co", "Co", "Co", "Co", "Co", "Co", "Co", "Co", "Co", "Co", "Co", "Co", "W", "Co", "Co", "Co", "Co", "Co", "Co", "Co", "Co", "Co", "Co"], "cell": [[7.0276, 0.0, 0.0], [0.0, 7.857096, 0.0], [-1.7569, -0.78571, 17.805987]], "positions": [[1.80783, 3.138746, 14.079262], [3.510608, 4.707925, 14.657983], [1.747656, 6.252168, 15.473611], [1.748353, 3.936654, 16.3076], [3.510369, 5.480044, 17.025346], [5.268836, -0.793104, 17.837671], [1.752978, 1.579865, 0.844054], [3.510457, 3.13314, 1.561019], [3.510382, 0.820504, 2.384397], [1.754391, 2.392428, 3.241918], [3.509272, 3.950725, 3.772395], [1.776843, 5.527077, 12.982843], [1.802898, 3.144107, 11.875394], [3.50989, 4.713143, 11.310688], [3.510065, 2.326253, 10.455443], [1.747883, 3.945256, 9.645243], [1.750218, 1.579769, 8.884023], [3.509966, 3.133468, 8.159612], [1.753273, 4.758252, 7.326066], [1.753697, 2.396432, 6.457285], [3.509969, 3.954432, 5.947811], [3.509772, 1.549442, 4.852555], [3.510321, 7.063156, 14.076974], [5.238919, 0.753569, 14.693352], [3.510213, 2.326926, 15.51562], [3.510451, -0.002384, 16.330563], [5.27116, 1.561829, 17.04466], [-0.003247, 3.144594, 17.847817], [3.509924, 5.5105, 0.839521], [5.266853, 7.058414, 1.553662], [5.267427, 4.75328, 2.390019], [3.508297, 6.321164, 3.24119], [5.267283, 0.019262, 3.769904], [3.509837, 1.561565, 12.981019], [3.509917, 7.071727, 11.877885], [5.240118, 0.761748, 11.266733], [5.271264, 6.250968, 10.495701], [3.509901, 0.008498, 9.62173], [3.509713, 5.496186, 8.910217], [5.267519, 7.051996, 8.167559], [3.510093, 0.829433, 7.317473], [3.510497, 6.320326, 6.468745], [5.26779, 0.020217, 5.949858], [5.269725, 5.482018, 4.857318], [5.213131, 3.138399, 14.080115], [-0.003358, 4.662816, 14.583617], [5.272748, 6.251891, 15.473375], [5.272456, 3.936249, 16.308412], [-0.003364, 5.48428, 17.01744], [1.751634, -0.792923, 17.838273], [5.267397, 1.582054, 0.843336], [-0.003778, 3.132395, 1.560649], [-0.003842, 0.820467, 2.384555], [5.265906, 2.392539, 3.244625], [-0.002719, 3.947206, 3.771774], [5.243356, 5.527735, 12.981376], [5.216238, 3.143832, 11.876626], [-0.004094, 4.670041, 11.380714], [-0.004741, 2.338289, 10.466925], [5.27179, 3.945212, 9.646086], [5.269654, 1.580144, 8.882225], [-0.003869, 3.133535, 8.15475], [5.266834, 4.757774, 7.325968], [5.266801, 2.396643, 6.454173], [-0.003432, 3.956233, 5.948767], [-0.002997, 1.551742, 4.850869], [-0.003427, 7.05322, 14.077872], [1.782251, 0.753788, 14.69418], [-0.003107, 2.335522, 15.494786], [-0.00341, 0.008319, 16.308771], [1.749405, 1.561453, 17.045806], [3.510281, 3.144814, 17.845567], [-0.003259, 5.510807, 0.839246], [1.753444, 7.057427, 1.553024], [1.752914, 4.751815, 2.387886], [-0.001854, 6.321291, 3.239721], [1.75291, 0.020624, 3.771164], [-0.003234, 1.604084, 12.981067], [-0.00447, 7.059651, 11.874278], [1.779354, 0.761319, 11.268162], [1.748446, 6.250798, 10.496967], [-0.004129, 0.018924, 9.641455], [-0.003926, 5.499844, 8.918385], [1.752401, 7.051991, 8.168438], [-0.003654, 0.828205, 7.314874], [-0.003626, 6.32049, 6.472825], [1.752476, 0.020087, 5.95054], [1.75075, 5.482718, 4.85881]]}}, {"cell": "Σ5(210) tilt boundary with one W", "site": "in place of one Co, 0.3 Å from site 2, 12 neighbours at 2.47–2.94 Å and the next at 3.20, -0.2 µB", "energy_from_the_grain_eV": -0.31, "dft_version": "0.2.0", "k_mesh": [5, 4, 2], "energy_eV": -456831.2294313564, "stress_GPa": [[0.7892, -0.006, 0.0004], [-0.006, 2.3767, 0.3563], [0.0004, 0.3563, -0.4331]], "total_site_moment_bohr_magnetons": 168.26, "start_made_by": "relaxation in the learned potential PET-OMat", "start_angstrom": {"symbols": ["Co", "Co", "Co", "Co", "Co", "Co", "Co", "Co", "Co", "Co", "Co", "Co", "Co", "Co", "Co", "Co", "Co", "Co", "Co", "Co", "Co", "Co", "Co", "W", "Co", "Co", "Co", "Co", "Co", "Co", "Co", "Co", "Co", "Co", "Co", "Co", "Co", "Co", "Co", "Co", "Co", "Co", "Co", "Co", "Co", "Co", "Co", "Co", "Co", "Co", "Co", "Co", "Co", "Co", "Co", "Co", "Co", "Co", "Co", "Co", "Co", "Co", "Co", "Co", "Co", "Co", "Co", "Co", "Co", "Co", "Co", "Co", "Co", "Co", "Co", "Co", "Co", "Co", "Co", "Co", "Co", "Co", "Co", "Co", "Co", "Co", "Co", "Co"], "cell": [[7.0276, 0.0, 0.0], [0.0, 7.857096, 0.0], [-1.7569, -0.78571, 17.805987]], "positions": [[1.753402, 3.133099, 14.073187], [3.503751, 4.657505, 14.636787], [1.753052, 6.199891, 15.56335], [1.753389, 3.89226, 16.315685], [3.525716, 5.456467, 17.033206], [5.267166, -0.813544, 17.826946], [1.751244, 1.553467, 0.829087], [3.509639, 3.105232, 1.555376], [3.508681, 0.798254, 2.385012], [1.751326, 2.369775, 3.228508], [3.511009, 3.928629, 3.775365], [1.753343, 5.468541, 12.97426], [1.753025, 3.193183, 11.862127], [3.535388, 4.731315, 11.355256], [3.512707, 2.363281, 10.491238], [1.753059, 3.986966, 9.647241], [1.752976, 1.613507, 8.897713], [3.512168, 3.163191, 8.175497], [1.752409, 4.785806, 7.33259], [1.752572, 2.419468, 6.462493], [3.513713, 3.972973, 5.956696], [3.513775, 1.555046, 4.856958], [3.389214, 6.972138, 14.076771], [5.267056, 0.679295, 14.359902], [3.521113, 2.309197, 15.4649], [3.516495, -0.022236, 16.29098], [5.267238, 1.526768, 17.003499], [-0.005041, 3.10653, 17.83223], [3.509875, 5.482967, 0.835544], [5.268973, 7.035793, 1.554993], [5.265901, 4.724663, 2.380818], [3.509083, 6.29897, 3.226513], [5.266972, 0.001718, 3.77456], [3.38854, 1.621563, 12.94511], [3.505554, 7.1178, 11.900969], [5.266225, 0.803808, 11.401014], [5.266815, 6.301526, 10.502691], [3.519646, 0.053273, 9.654449], [3.512324, 5.538053, 8.919701], [5.267472, 7.087428, 8.175003], [3.511854, 0.856492, 7.335785], [3.51025, 6.344168, 6.479958], [5.266722, 0.042402, 5.955458], [5.265732, 5.483624, 4.858507], [5.267461, 3.179448, 14.066546], [0.003084, 4.65705, 14.636913], [5.267548, 6.21079, 15.464328], [5.267037, 3.90183, 16.314599], [-0.018801, 5.456742, 17.034124], [1.753171, -0.808916, 17.841927], [5.269052, 1.553026, 0.828794], [-0.00335, 3.099837, 1.542331], [-0.002113, 0.794248, 2.378862], [5.268789, 2.369781, 3.22291], [-0.004243, 3.928751, 3.771282], [5.266864, 5.594029, 12.997768], [5.266706, 3.144714, 11.892198], [-0.030682, 4.73118, 11.355775], [-0.006998, 2.364053, 10.490638], [5.267156, 3.985979, 9.662437], [5.26702, 1.608991, 8.919104], [-0.00549, 3.163281, 8.174218], [5.26825, 4.784399, 7.338438], [5.267287, 2.414868, 6.479336], [-0.006185, 3.972837, 5.953298], [-0.006165, 1.552645, 4.856603], [0.118078, 6.971585, 14.077016], [1.752882, 0.754542, 14.684506], [-0.014191, 2.309066, 15.464845], [-0.009771, -0.022049, 16.291612], [1.753515, 1.529702, 17.027977], [3.511645, 3.106603, 17.832646], [-0.003523, 5.479784, 0.842137], [1.75113, 7.036559, 1.557076], [1.754553, 4.723359, 2.380353], [-0.002877, 6.299185, 3.234681], [1.75357, 0.002005, 3.780492], [0.11702, 1.623679, 12.944736], [2.3e-05, 7.118888, 11.901742], [1.752352, 0.78929, 11.262153], [1.752223, 6.281719, 10.515212], [-0.013558, 0.053721, 9.65467], [-0.006025, 5.538105, 8.919497], [1.753046, 7.087175, 8.187944], [-0.005069, 0.855535, 7.335425], [-0.004295, 6.34441, 6.475823], [1.754537, 0.041749, 5.962982], [1.75569, 5.481027, 4.858303]]}, "relaxed_by_dft_angstrom": {"symbols": ["Co", "Co", "Co", "Co", "Co", "Co", "Co", "Co", "Co", "Co", "Co", "Co", "Co", "Co", "Co", "Co", "Co", "Co", "Co", "Co", "Co", "Co", "Co", "W", "Co", "Co", "Co", "Co", "Co", "Co", "Co", "Co", "Co", "Co", "Co", "Co", "Co", "Co", "Co", "Co", "Co", "Co", "Co", "Co", "Co", "Co", "Co", "Co", "Co", "Co", "Co", "Co", "Co", "Co", "Co", "Co", "Co", "Co", "Co", "Co", "Co", "Co", "Co", "Co", "Co", "Co", "Co", "Co", "Co", "Co", "Co", "Co", "Co", "Co", "Co", "Co", "Co", "Co", "Co", "Co", "Co", "Co", "Co", "Co", "Co", "Co", "Co", "Co"], "cell": [[7.0276, 0.0, 0.0], [0.0, 7.857096, 0.0], [-1.7569, -0.78571, 17.805987]], "positions": [[1.753922, 3.131329, 14.077244], [3.500568, 4.648066, 14.64524], [1.753416, 6.192585, 15.582229], [1.753412, 3.884217, 16.322789], [3.52849, 5.450656, 17.040241], [5.267249, -0.819759, 17.83765], [1.753235, 1.552408, 0.833811], [3.510275, 3.103768, 1.551701], [3.509743, 0.800789, 2.39306], [1.749461, 2.367534, 3.228433], [3.509567, 3.924294, 3.772061], [1.753571, 5.463166, 12.957808], [1.753349, 3.226477, 11.861698], [3.541881, 4.75463, 11.342241], [3.505926, 2.372582, 10.494369], [1.752618, 3.99525, 9.64086], [1.752899, 1.613352, 8.903348], [3.512214, 3.163442, 8.171556], [1.752878, 4.78709, 7.323509], [1.753898, 2.416299, 6.462666], [3.514728, 3.972235, 5.951886], [3.511172, 1.552335, 4.855057], [3.359732, 6.952586, 14.082106], [5.268196, 0.65329, 14.293411], [3.518116, 2.29905, 15.475504], [3.524907, -0.030108, 16.295886], [5.267516, 1.521639, 17.012372], [-0.005662, 3.10432, 17.83519], [3.510309, 5.482705, 0.833014], [5.267318, 7.032528, 1.560162], [5.266254, 4.722921, 2.387347], [3.509006, 6.29862, 3.243478], [5.267328, -0.00033, 3.775476], [3.376996, 1.656081, 12.922964], [3.536074, 7.141319, 11.911751], [5.266234, 0.8262, 11.35852], [5.266921, 6.303509, 10.487756], [3.516908, 0.053113, 9.652345], [3.509325, 5.537957, 8.914434], [5.266943, 7.088028, 8.171578], [3.510789, 0.85611, 7.335442], [3.511309, 6.343674, 6.471872], [5.267871, 0.043705, 5.954484], [5.268335, 5.47955, 4.854574], [5.26666, 3.15711, 14.082336], [0.006257, 4.647567, 14.645645], [5.267244, 6.195243, 15.458259], [5.267269, 3.903017, 16.319915], [-0.021706, 5.450868, 17.04082], [1.753366, -0.804498, 17.852298], [5.267428, 1.552315, 0.833663], [-0.003581, 3.099083, 1.546177], [-0.002998, 0.791213, 2.38266], [5.270984, 2.368399, 3.228263], [-0.002969, 3.925952, 3.772454], [5.2665, 5.586595, 13.002847], [5.265862, 3.159662, 11.904891], [-0.035956, 4.754406, 11.343535], [-0.000326, 2.372602, 10.495603], [5.266942, 3.98259, 9.658392], [5.2669, 1.610679, 8.919728], [-0.00606, 3.163079, 8.172134], [5.267584, 4.786295, 7.334365], [5.266625, 2.413926, 6.474225], [-0.008124, 3.970708, 5.952541], [-0.004405, 1.551699, 4.856912], [0.147268, 6.951588, 14.082254], [1.753242, 0.753558, 14.679708], [-0.011152, 2.299328, 15.474109], [-0.017886, -0.030132, 16.296204], [1.753325, 1.519799, 17.028042], [3.512394, 3.104378, 17.835901], [-0.003616, 5.476886, 0.847311], [1.753048, 7.033723, 1.561757], [1.754176, 4.7222, 2.385121], [-0.002581, 6.298221, 3.24084], [1.75313, 0.000158, 3.781075], [0.128592, 1.657656, 12.923006], [-0.030924, 7.141785, 11.912556], [1.752739, 0.790012, 11.267963], [1.752556, 6.293644, 10.523169], [-0.011005, 0.052965, 9.65337], [-0.003152, 5.538115, 8.914872], [1.753045, 7.087013, 8.188143], [-0.004388, 0.856479, 7.336789], [-0.004378, 6.344321, 6.472034], [1.752494, 0.040054, 5.962116], [1.752253, 5.475983, 4.855065]]}}, {"cell": "Σ5(210) tilt boundary with one W", "site": "in place of one Co, 0.1 Å from site 4, 12 neighbours at 2.45–2.61 Å and the next at 3.32, -0.3 µB", "energy_from_the_grain_eV": -0.011, "dft_version": "0.2.0", "k_mesh": [5, 4, 2], "energy_eV": -456830.92430149805, "stress_GPa": [[0.5008, -0.0077, 0.0079], [-0.0077, 2.2918, 0.0428], [0.0079, 0.0428, -0.762]], "total_site_moment_bohr_magnetons": 168.08, "start_made_by": "relaxation in the learned potential PET-OMat", "start_angstrom": {"symbols": ["Co", "Co", "W", "Co", "Co", "Co", "Co", "Co", "Co", "Co", "Co", "Co", "Co", "Co", "Co", "Co", "Co", "Co", "Co", "Co", "Co", "Co", "Co", "Co", "Co", "Co", "Co", "Co", "Co", "Co", "Co", "Co", "Co", "Co", "Co", "Co", "Co", "Co", "Co", "Co", "Co", "Co", "Co", "Co", "Co", "Co", "Co", "Co", "Co", "Co", "Co", "Co", "Co", "Co", "Co", "Co", "Co", "Co", "Co", "Co", "Co", "Co", "Co", "Co", "Co", "Co", "Co", "Co", "Co", "Co", "Co", "Co", "Co", "Co", "Co", "Co", "Co", "Co", "Co", "Co", "Co", "Co", "Co", "Co", "Co", "Co", "Co", "Co"], "cell": [[7.0276, 0.0, 0.0], [0.0, 7.857096, 0.0], [-1.7569, -0.78571, 17.805987]], "positions": [[1.751336, 3.211402, 14.064026], [3.571099, 4.678182, 14.570836], [1.753386, 6.264405, 15.429763], [1.753591, 3.904245, 16.32703], [3.537792, 5.473034, 17.054885], [5.266293, -0.786953, 17.84371], [1.751315, 1.571285, 0.841532], [3.509548, 3.121762, 1.548949], [3.510235, 0.817721, 2.392981], [1.751752, 2.386869, 3.242051], [3.510069, 3.940564, 3.774826], [1.752272, 5.536467, 12.921395], [1.75304, 3.119796, 11.878895], [3.510353, 4.683649, 11.345684], [3.514796, 2.318693, 10.499802], [1.753933, 3.945631, 9.658727], [1.753698, 1.574476, 8.917996], [3.509406, 3.128569, 8.179543], [1.754155, 4.756164, 7.335288], [1.753468, 2.391972, 6.481045], [3.51091, 3.947244, 5.957109], [3.511252, 1.552009, 4.865455], [3.589754, 7.101806, 14.023067], [5.26637, 0.791462, 14.67362], [3.492386, 2.339307, 15.469961], [3.537329, 0.033199, 16.303378], [5.266844, 1.579915, 17.039129], [-0.005238, 3.131233, 17.834018], [3.50958, 5.507021, 0.830262], [5.26791, 7.055854, 1.563392], [5.264287, 4.740668, 2.381649], [3.509771, 6.312928, 3.233455], [5.265713, 0.015391, 3.781572], [3.517712, 1.615319, 12.979009], [3.500732, 7.048902, 11.856015], [5.266159, 0.752262, 11.359664], [5.26708, 6.249644, 10.489954], [3.51194, 0.022733, 9.647651], [3.511605, 5.502967, 8.909988], [5.268012, 7.057319, 8.17467], [3.510121, 0.828854, 7.333768], [3.510132, 6.320501, 6.477738], [5.267619, 0.021164, 5.959408], [5.264437, 5.476755, 4.859522], [5.268531, 3.089889, 14.068267], [-0.065718, 4.680186, 14.57786], [5.265018, 6.263335, 15.4856], [5.266117, 3.93414, 16.29124], [-0.032061, 5.473526, 17.054114], [1.753213, -0.784946, 17.864635], [5.268298, 1.57119, 0.84181], [-0.003719, 3.122023, 1.569675], [-0.003908, 0.81353, 2.390638], [5.267774, 2.387199, 3.241448], [-0.003877, 3.949562, 3.778838], [5.268746, 5.518645, 12.959957], [5.267714, 3.133696, 11.881468], [-0.004637, 4.683807, 11.342801], [-0.008128, 2.317955, 10.499864], [5.267, 3.946163, 9.65202], [5.26739, 1.575097, 8.914526], [-0.002042, 3.128137, 8.180823], [5.267201, 4.755702, 7.333383], [5.267131, 2.391937, 6.482376], [-0.002565, 3.946939, 5.959549], [-0.003559, 1.551531, 4.862314], [-0.083635, 7.101217, 14.024174], [1.75352, 0.816154, 14.552531], [0.013424, 2.337925, 15.471044], [-0.03169, 0.031625, 16.303334], [1.752777, 1.531812, 17.0144], [3.510942, 3.130327, 17.834295], [-0.003976, 5.493949, 0.851212], [1.751723, 7.055939, 1.562411], [1.755427, 4.74074, 2.382001], [-0.00396, 6.314415, 3.243912], [1.754642, 0.01527, 3.78014], [-0.011449, 1.613492, 12.979065], [0.00588, 7.049715, 11.856165], [1.753209, 0.757724, 11.353899], [1.753204, 6.250752, 10.472548], [-0.004591, 0.022809, 9.647478], [-0.004486, 5.502809, 8.908927], [1.753402, 7.059913, 8.17138], [-0.00231, 0.829174, 7.332634], [-0.003322, 6.319763, 6.473713], [1.754478, 0.021889, 5.956975], [1.756778, 5.476403, 4.860342]]}, "relaxed_by_dft_angstrom": {"symbols": ["Co", "Co", "W", "Co", "Co", "Co", "Co", "Co", "Co", "Co", "Co", "Co", "Co", "Co", "Co", "Co", "Co", "Co", "Co", "Co", "Co", "Co", "Co", "Co", "Co", "Co", "Co", "Co", "Co", "Co", "Co", "Co", "Co", "Co", "Co", "Co", "Co", "Co", "Co", "Co", "Co", "Co", "Co", "Co", "Co", "Co", "Co", "Co", "Co", "Co", "Co", "Co", "Co", "Co", "Co", "Co", "Co", "Co", "Co", "Co", "Co", "Co", "Co", "Co", "Co", "Co", "Co", "Co", "Co", "Co", "Co", "Co", "Co", "Co", "Co", "Co", "Co", "Co", "Co", "Co", "Co", "Co", "Co", "Co", "Co", "Co", "Co", "Co"], "cell": [[7.0276, 0.0, 0.0], [0.0, 7.857096, 0.0], [-1.7569, -0.78571, 17.805987]], "positions": [[1.752694, 3.22043, 14.064065], [3.581623, 4.672432, 14.549679], [1.753278, 6.26004, 15.392926], [1.753284, 3.90299, 16.32949], [3.541567, 5.468672, 17.056188], [5.266683, -0.783217, 17.847806], [1.752357, 1.573689, 0.846461], [3.509993, 3.124302, 1.552633], [3.510061, 0.815147, 2.399391], [1.754021, 2.383631, 3.247389], [3.510567, 3.938689, 3.780887], [1.752628, 5.56787, 12.91591], [1.753886, 3.116779, 11.880603], [3.503546, 4.680292, 11.343233], [3.514122, 2.31698, 10.494183], [1.753015, 3.940905, 9.659702], [1.753357, 1.572319, 8.913364], [3.510373, 3.128461, 8.181078], [1.754199, 4.756762, 7.336644], [1.754196, 2.392745, 6.479937], [3.509864, 3.947939, 5.960711], [3.51055, 1.548172, 4.866548], [3.598365, 7.1104, 14.026265], [5.267171, 0.793571, 14.680858], [3.49418, 2.337314, 15.467401], [3.531545, 0.037855, 16.31289], [5.266904, 1.57842, 17.038652], [-0.006169, 3.136314, 17.836489], [3.509996, 5.503802, 0.836694], [5.267139, 7.057425, 1.561966], [5.264329, 4.739988, 2.391401], [3.51014, 6.313494, 3.246843], [5.270602, 0.010457, 3.782731], [3.518115, 1.611246, 12.981052], [3.492415, 7.055376, 11.854852], [5.26648, 0.749712, 11.359257], [5.267174, 6.250664, 10.498302], [3.512826, 0.01827, 9.642169], [3.512896, 5.50211, 8.911445], [5.267334, 7.056752, 8.175155], [3.510325, 0.828491, 7.331812], [3.509986, 6.319485, 6.475406], [5.266291, 0.020706, 5.959776], [5.267639, 5.475248, 4.862429], [5.267068, 3.082418, 14.060461], [-0.07578, 4.67178, 14.550556], [5.266822, 6.257338, 15.495262], [5.266662, 3.928159, 16.291124], [-0.035057, 5.468168, 17.055201], [1.753532, -0.789218, 17.876202], [5.267866, 1.573969, 0.846286], [-0.003563, 3.123999, 1.566858], [-0.0037, 0.816867, 2.396837], [5.266048, 2.383521, 3.246502], [-0.004447, 3.940416, 3.781369], [5.267204, 5.524285, 12.93645], [5.266138, 3.131987, 11.878498], [0.002787, 4.679312, 11.345796], [-0.007819, 2.317241, 10.494472], [5.267466, 3.94759, 9.650997], [5.267089, 1.573297, 8.91066], [-0.00351, 3.128279, 8.180427], [5.266612, 4.75534, 7.334052], [5.266985, 2.391849, 6.47839], [-0.002731, 3.949006, 5.962386], [-0.00359, 1.551927, 4.864641], [-0.092644, 7.110353, 14.025881], [1.752853, 0.824539, 14.541447], [0.012066, 2.337342, 15.467312], [-0.025221, 0.037431, 16.313471], [1.75317, 1.534611, 17.028073], [3.512301, 3.136558, 17.836519], [-0.003622, 5.499072, 0.851915], [1.753016, 7.057365, 1.560328], [1.755665, 4.739761, 2.391884], [-0.003745, 6.311944, 3.244556], [1.749646, 0.008688, 3.781657], [-0.011882, 1.610953, 12.980246], [0.013851, 7.055793, 11.853973], [1.753457, 0.765359, 11.34837], [1.753273, 6.247369, 10.466508], [-0.006317, 0.019405, 9.642019], [-0.00608, 5.501636, 8.911545], [1.753283, 7.061443, 8.170109], [-0.003478, 0.828797, 7.330058], [-0.002833, 6.319627, 6.476632], [1.75427, 0.023122, 5.957406], [1.753201, 5.473621, 4.862197]]}}, {"cell": "clean Σ5(310) tilt boundary", "dft_version": "0.2.0", "k_mesh": [5, 4, 2], "energy_eV": -492618.604804432, "stress_GPa": [[0.0488, 0.0481, -0.0132], [0.0481, 1.1617, 0.0395], [-0.0132, 0.0395, 0.5342]], "total_site_moment_bohr_magnetons": 187.54, "start_made_by": "relaxation in the learned potential PET-OMat", "start_angstrom": {"symbols": ["Co", "Co", "Co", "Co", "Co", "Co", "Co", "Co", "Co", "Co", "Co", "Co", "Co", "Co", "Co", "Co", "Co", "Co", "Co", "Co", "Co", "Co", "Co", "Co", "Co", "Co", "Co", "Co", "Co", "Co", "Co", "Co", "Co", "Co", "Co", "Co", "Co", "Co", "Co", "Co", "Co", "Co", "Co", "Co", "Co", "Co", "Co", "Co", "Co", "Co", "Co", "Co", "Co", "Co", "Co", "Co", "Co", "Co", "Co", "Co", "Co", "Co", "Co", "Co", "Co", "Co", "Co", "Co", "Co", "Co", "Co", "Co", "Co", "Co", "Co", "Co", "Co", "Co", "Co", "Co", "Co", "Co", "Co", "Co", "Co", "Co", "Co", "Co", "Co", "Co", "Co", "Co", "Co", "Co", "Co", "Co"], "cell": [[3.5138, 5.555806, 0.0], [-7.0276, 5.555806, 0.0], [0.0, 1.111161, 18.178242]], "positions": [[-2.636704, 10.810594, 14.196378], [-0.879789, 6.961, 14.578898], [-2.636742, 8.63243, 15.111154], [-4.393464, 4.709042, 15.663759], [-6.150515, 6.427801, 16.287619], [-0.879741, 8.071929, 16.793511], [-2.636578, 9.732866, 17.362056], [-4.393451, 5.840292, 17.896879], [-2.637217, 6.413641, 0.308053], [-0.88029, 8.076872, 0.842876], [-2.637127, 9.737809, 1.411421], [-0.880153, 5.826131, 1.917313], [-2.637203, 7.544891, 2.541173], [-0.880126, 9.177308, 3.093778], [-6.150879, 5.292933, 3.626034], [-0.880163, 6.999144, 4.008554], [-2.636998, 7.456499, 13.091003], [-0.879883, 9.191153, 13.092301], [-2.636728, 10.813626, 11.986656], [-0.880039, 6.962441, 11.600728], [-2.63668, 8.631593, 11.071899], [-4.393859, 4.705992, 10.527777], [-2.637061, 6.431985, 9.886999], [-0.880114, 8.075699, 9.394376], [-2.636754, 9.734039, 8.810556], [-4.393606, 5.821948, 8.317933], [-2.636809, 7.547941, 7.677155], [-0.880188, 9.178145, 7.133033], [-6.150629, 5.291491, 6.604204], [-0.88014, 6.996112, 6.218275], [-2.636985, 8.618585, 5.112631], [-4.39367, 4.797433, 5.113929], [0.877096, 5.254789, 14.196378], [-4.393589, 6.961, 14.578898], [0.877058, 3.076624, 15.111154], [-4.393464, 10.264847, 15.663759], [0.877085, 6.427801, 16.287619], [-4.393541, 8.071929, 16.793511], [0.877222, 4.177061, 17.362056], [2.634149, 5.840292, 17.896879], [-6.151017, 6.413641, 0.308053], [-4.39409, 8.076872, 0.842876], [0.876673, 4.182003, 1.411421], [-4.393953, 5.826131, 1.917313], [0.876597, 1.989085, 2.541173], [-4.393926, 9.177308, 3.093778], [0.876721, 5.292933, 3.626034], [-4.393963, 6.999144, 4.008554], [-6.150798, 7.456499, 13.091003], [-4.393683, 9.191153, 13.092301], [0.877072, 5.257821, 11.986656], [-4.393839, 6.962441, 11.600728], [0.87712, 3.075787, 11.071899], [-4.393859, 10.261798, 10.527777], [-6.150861, 6.431985, 9.886999], [-4.393914, 8.075699, 9.394376], [0.877046, 4.178233, 8.810556], [2.633994, 5.821948, 8.317933], [0.876991, 1.992135, 7.677155], [-4.393988, 9.178145, 7.133033], [0.876971, 5.291491, 6.604204], [-4.39394, 6.996112, 6.218275], [0.876815, 3.062779, 5.112631], [2.63393, 4.797433, 5.113929], [-2.636704, 5.254789, 14.196378], [2.634011, 6.961, 14.578898], [-2.636742, 3.076624, 15.111154], [-0.879664, 4.709042, 15.663759], [-2.636715, 6.427801, 16.287619], [-0.879741, 2.516124, 16.793511], [-2.636578, 4.177061, 17.362056], [-0.879651, 5.840292, 17.896879], [0.876583, 6.413641, 0.308053], [-0.88029, 2.521066, 0.842876], [-2.637127, 4.182003, 1.411421], [2.633647, 5.826131, 1.917313], [0.876597, 7.544891, 2.541173], [-0.880126, 3.621503, 3.093778], [-2.637079, 5.292933, 3.626034], [-0.880163, 1.443338, 4.008554], [0.876802, 7.456499, 13.091003], [-0.879883, 3.635347, 13.092301], [-2.636728, 5.257821, 11.986656], [2.633761, 6.962441, 11.600728], [-2.63668, 3.075787, 11.071899], [-0.880059, 4.705992, 10.527777], [0.876739, 6.431985, 9.886999], [-0.880114, 2.519893, 9.394376], [-2.636754, 4.178233, 8.810556], [-0.879806, 5.821948, 8.317933], [0.876991, 7.547941, 7.677155], [-0.880188, 3.62234, 7.133033], [-2.636829, 5.291491, 6.604204], [-0.88014, 1.440306, 6.218275], [-2.636985, 3.062779, 5.112631], [-0.87987, 4.797433, 5.113929]]}, "relaxed_by_dft_angstrom": {"symbols": ["Co", "Co", "Co", "Co", "Co", "Co", "Co", "Co", "Co", "Co", "Co", "Co", "Co", "Co", "Co", "Co", "Co", "Co", "Co", "Co", "Co", "Co", "Co", "Co", "Co", "Co", "Co", "Co", "Co", "Co", "Co", "Co", "Co", "Co", "Co", "Co", "Co", "Co", "Co", "Co", "Co", "Co", "Co", "Co", "Co", "Co", "Co", "Co", "Co", "Co", "Co", "Co", "Co", "Co", "Co", "Co", "Co", "Co", "Co", "Co", "Co", "Co", "Co", "Co", "Co", "Co", "Co", "Co", "Co", "Co", "Co", "Co", "Co", "Co", "Co", "Co", "Co", "Co", "Co", "Co", "Co", "Co", "Co", "Co", "Co", "Co", "Co", "Co", "Co", "Co", "Co", "Co", "Co", "Co", "Co", "Co"], "cell": [[3.5138, 5.555806, 0.0], [-7.0276, 5.555806, 0.0], [0.0, 1.111161, 18.178242]], "positions": [[-2.636446, 10.809522, 14.195969], [-0.879503, 6.940236, 14.581838], [-2.636291, 8.62345, 15.123669], [-4.393398, 4.700156, 15.673595], [-6.150312, 6.422511, 16.290955], [-0.879608, 8.066246, 16.784538], [-2.636683, 9.733011, 17.356532], [-4.393758, 5.841734, 17.901857], [-2.63691, 6.412199, 0.303075], [-0.880185, 8.076727, 0.8484], [-2.63726, 9.743492, 1.420394], [-0.880355, 5.831422, 1.913977], [-2.63727, 7.553777, 2.531337], [-0.880577, 9.186288, 3.081263], [-6.151165, 5.313697, 3.623094], [-0.880422, 7.000217, 4.008963], [-2.636435, 7.434305, 13.09108], [-0.879287, 9.23445, 13.08801], [-2.636367, 10.818494, 11.985196], [-0.879501, 6.948737, 11.59576], [-2.636293, 8.628003, 11.05985], [-4.393476, 4.69969, 10.51775], [-2.636699, 6.430099, 9.886192], [-0.87992, 8.073597, 9.393431], [-2.636948, 9.736141, 8.811501], [-4.393969, 5.823833, 8.31874], [-2.637192, 7.554242, 7.687182], [-0.880575, 9.181736, 7.145081], [-6.151167, 5.305195, 6.609172], [-0.8805, 6.991244, 6.219736], [-2.637581, 8.575288, 5.116922], [-4.394232, 4.819628, 5.113852], [0.877354, 5.253716, 14.195969], [-4.393303, 6.940236, 14.581838], [0.877509, 3.067644, 15.123669], [-4.393398, 10.255962, 15.673595], [0.877288, 6.422511, 16.290955], [-4.393408, 8.066246, 16.784538], [0.877117, 4.177205, 17.356532], [2.633842, 5.841734, 17.901857], [-6.15071, 6.412199, 0.303075], [-4.393985, 8.076727, 0.8484], [0.87654, 4.187686, 1.420394], [-4.394155, 5.831422, 1.913977], [0.87653, 1.997971, 2.531337], [-4.394377, 9.186288, 3.081263], [0.876435, 5.313697, 3.623094], [-4.394222, 7.000217, 4.008963], [-6.150235, 7.434305, 13.09108], [-4.393087, 9.23445, 13.08801], [0.877433, 5.262688, 11.985196], [-4.393301, 6.948737, 11.59576], [0.877507, 3.072197, 11.05985], [-4.393476, 10.255496, 10.51775], [-6.150499, 6.430099, 9.886192], [-4.39372, 8.073597, 9.393431], [0.876852, 4.180335, 8.811501], [2.633631, 5.823833, 8.31874], [0.876608, 1.998436, 7.687182], [-4.394375, 9.181736, 7.145081], [0.876433, 5.305195, 6.609172], [-4.3943, 6.991244, 6.219736], [0.876219, 3.019482, 5.116922], [2.633368, 4.819628, 5.113852], [-2.636446, 5.253716, 14.195969], [2.634297, 6.940236, 14.581838], [-2.636291, 3.067644, 15.123669], [-0.879598, 4.700156, 15.673595], [-2.636512, 6.422511, 16.290955], [-0.879608, 2.51044, 16.784538], [-2.636683, 4.177205, 17.356532], [-0.879958, 5.841734, 17.901857], [0.87689, 6.412199, 0.303075], [-0.880185, 2.520921, 0.8484], [-2.63726, 4.187686, 1.420394], [2.633445, 5.831422, 1.913977], [0.87653, 7.553777, 2.531337], [-0.880577, 3.630482, 3.081263], [-2.637365, 5.313697, 3.623094], [-0.880422, 1.444411, 4.008963], [0.877365, 7.434305, 13.09108], [-0.879287, 3.678644, 13.08801], [-2.636367, 5.262688, 11.985196], [2.634299, 6.948737, 11.59576], [-2.636293, 3.072197, 11.05985], [-0.879676, 4.69969, 10.51775], [0.877101, 6.430099, 9.886192], [-0.87992, 2.517791, 9.393431], [-2.636948, 4.180335, 8.811501], [-0.880169, 5.823833, 8.31874], [0.876608, 7.554242, 7.687182], [-0.880575, 3.62593, 7.145081], [-2.637367, 5.305195, 6.609172], [-0.8805, 1.435438, 6.219736], [-2.637581, 3.019482, 5.116922], [-0.880432, 4.819628, 5.113852]]}}, {"cell": "Σ5(310) tilt boundary with one W", "site": "in place of one Co, 0.0 Å from site 2, 14 neighbours at 2.52–2.78 Å and the next at 3.49, -0.2 µB", "energy_from_the_grain_eV": -0.733, "dft_version": "0.2.0", "k_mesh": [5, 4, 2], "energy_eV": -497883.83089465386, "stress_GPa": [[-0.4457, 0.0373, -0.0024], [0.0373, 0.5552, -0.0064], [-0.0024, -0.0064, -0.0921]], "total_site_moment_bohr_magnetons": 184.21, "start_made_by": "relaxation in the learned potential PET-OMat", "start_angstrom": {"symbols": ["Co", "Co", "Co", "Co", "Co", "Co", "Co", "Co", "Co", "Co", "Co", "Co", "Co", "Co", "Co", "Co", "Co", "Co", "Co", "Co", "Co", "Co", "Co", "Co", "Co", "Co", "Co", "Co", "Co", "Co", "Co", "Co", "Co", "Co", "Co", "Co", "Co", "Co", "Co", "Co", "Co", "Co", "Co", "Co", "Co", "Co", "Co", "Co", "Co", "Co", "Co", "Co", "Co", "Co", "Co", "Co", "Co", "Co", "Co", "Co", "Co", "Co", "Co", "Co", "Co", "Co", "Co", "Co", "Co", "Co", "Co", "Co", "Co", "Co", "Co", "Co", "Co", "Co", "Co", "Co", "Co", "W", "Co", "Co", "Co", "Co", "Co", "Co", "Co", "Co", "Co", "Co", "Co", "Co", "Co", "Co"], "cell": [[3.5138, 5.555806, 0.0], [-7.0276, 5.555806, 0.0], [0.0, 1.111161, 18.178242]], "positions": [[-2.633139, 10.805821, 14.203664], [-0.885442, 6.926407, 14.583981], [-2.631663, 8.62036, 15.136206], [-4.399694, 4.701978, 15.698276], [-6.146088, 6.423884, 16.304815], [-0.8808, 8.063255, 16.793462], [-2.635233, 9.733189, 17.373343], [-4.392888, 5.843959, 17.918126], [-2.635807, 6.414773, 0.317474], [-0.87864, 8.078823, 0.857617], [-2.636709, 9.748101, 1.429432], [-0.878313, 5.834949, 1.922178], [-2.635946, 7.559506, 2.53825], [-0.879449, 9.191768, 3.087551], [-6.150851, 5.320163, 3.629186], [-0.879215, 7.005945, 4.0134], [-2.651585, 7.441022, 13.095588], [-0.872425, 9.219617, 13.093764], [-2.632137, 10.815272, 11.988493], [-0.884852, 6.937764, 11.601399], [-2.630871, 8.626202, 11.057197], [-4.399316, 4.703464, 10.503395], [-2.634898, 6.432028, 9.876396], [-0.880877, 8.073429, 9.394112], [-2.63422, 9.739845, 8.805134], [-4.392148, 5.828548, 8.312053], [-2.635652, 7.560578, 7.680448], [-0.877059, 9.186661, 7.145412], [-6.151648, 5.312248, 6.608825], [-0.87486, 6.997363, 6.222106], [-2.63644, 8.580885, 5.120763], [-4.394017, 4.826301, 5.116902], [0.9088, 5.270587, 14.209836], [-4.398712, 6.949035, 14.610279], [0.892085, 3.071692, 15.141799], [-4.382362, 10.257123, 15.697211], [0.873875, 6.423561, 16.303444], [-4.390551, 8.068079, 16.801463], [0.876318, 4.181337, 17.365288], [2.634785, 5.846799, 17.912151], [-6.150665, 6.417265, 0.312395], [-4.394263, 8.08177, 0.859463], [0.878136, 4.191913, 1.428462], [-4.394643, 5.836534, 1.923338], [0.876685, 2.003884, 2.538914], [-4.393186, 9.19204, 3.087469], [0.87649, 5.319445, 3.627726], [-4.392814, 7.006733, 4.01298], [-6.129569, 7.411378, 13.094953], [-4.402183, 9.238725, 13.094554], [0.909767, 5.280177, 11.980459], [-4.398444, 6.959655, 11.575424], [0.892626, 3.077969, 11.05185], [-4.381351, 10.258107, 10.504723], [-6.145404, 6.434416, 9.882908], [-4.39, 8.078804, 9.385989], [0.87673, 4.188022, 8.814538], [2.635107, 5.831734, 8.319492], [0.876408, 2.006573, 7.688802], [-4.394282, 9.189182, 7.144335], [0.877999, 5.311589, 6.61017], [-4.395826, 6.998933, 6.221033], [0.877112, 3.025112, 5.118639], [2.633209, 4.826846, 5.116003], [-2.668764, 5.27235, 14.207857], [2.646592, 6.935483, 14.614441], [-2.652701, 3.066203, 15.137808], [-0.882219, 4.708775, 15.680843], [-2.635433, 6.4213, 16.310036], [-0.879038, 2.516039, 16.788338], [-2.636192, 4.178857, 17.364905], [-0.880273, 5.84257, 17.913825], [0.878115, 6.415813, 0.311873], [-0.879893, 2.52486, 0.856767], [-2.636627, 4.191055, 1.429418], [2.634261, 5.836204, 1.92209], [0.877179, 7.558614, 2.537873], [-0.879726, 3.635947, 3.086373], [-2.636576, 5.319758, 3.628707], [-0.879973, 1.45085, 4.013575], [0.874687, 7.411873, 13.095302], [-0.876275, 3.702397, 13.092625], [-2.666778, 5.282676, 11.981869], [2.646561, 6.945879, 11.572078], [-2.652198, 3.072478, 11.056132], [-0.881332, 4.710897, 10.521002], [0.873667, 6.434215, 9.884086], [-0.878797, 2.527352, 9.400107], [-2.635283, 4.185769, 8.814287], [-0.879982, 5.826895, 8.315489], [0.879442, 7.561361, 7.689347], [-0.879395, 3.632613, 7.14693], [-2.636697, 5.311707, 6.60743], [-0.879173, 1.441941, 6.222491], [-2.636226, 3.025326, 5.119408], [-0.878969, 4.825622, 5.117158]]}, "relaxed_by_dft_angstrom": {"symbols": ["Co", "Co", "Co", "Co", "Co", "Co", "Co", "Co", "Co", "Co", "Co", "Co", "Co", "Co", "Co", "Co", "Co", "Co", "Co", "Co", "Co", "Co", "Co", "Co", "Co", "Co", "Co", "Co", "Co", "Co", "Co", "Co", "Co", "Co", "Co", "Co", "Co", "Co", "Co", "Co", "Co", "Co", "Co", "Co", "Co", "Co", "Co", "Co", "Co", "Co", "Co", "Co", "Co", "Co", "Co", "Co", "Co", "Co", "Co", "Co", "Co", "Co", "Co", "Co", "Co", "Co", "Co", "Co", "Co", "Co", "Co", "Co", "Co", "Co", "Co", "Co", "Co", "Co", "Co", "Co", "Co", "W", "Co", "Co", "Co", "Co", "Co", "Co", "Co", "Co", "Co", "Co", "Co", "Co", "Co", "Co"], "cell": [[3.5138, 5.555806, 0.0], [-7.0276, 5.555806, 0.0], [0.0, 1.111161, 18.178242]], "positions": [[-2.626389, 10.803541, 14.203573], [-0.887262, 6.932211, 14.577927], [-2.631102, 8.624391, 15.144628], [-4.398714, 4.701738, 15.702227], [-6.144569, 6.422089, 16.308483], [-0.881585, 8.063857, 16.798783], [-2.634339, 9.733685, 17.37801], [-4.390813, 5.843803, 17.918382], [-2.634236, 6.414479, 0.319307], [-0.877433, 8.079504, 0.858642], [-2.63641, 9.747585, 1.431409], [-0.877513, 5.833571, 1.924293], [-2.634502, 7.557657, 2.538599], [-0.879782, 9.192569, 3.089237], [-6.149571, 5.318771, 3.629866], [-0.879006, 7.006912, 4.012862], [-2.661706, 7.453847, 13.095513], [-0.859466, 9.224965, 13.093483], [-2.627046, 10.812108, 11.986962], [-0.886251, 6.939955, 11.611201], [-2.630972, 8.62893, 11.047837], [-4.398466, 4.700438, 10.498755], [-2.636741, 6.433332, 9.877578], [-0.882124, 8.071723, 9.389821], [-2.634742, 9.739153, 8.798443], [-4.390327, 5.828738, 8.311462], [-2.63387, 7.558283, 7.677252], [-0.877079, 9.187923, 7.144735], [-6.151737, 5.311925, 6.606087], [-0.872974, 6.999217, 6.220075], [-2.635209, 8.581534, 5.120823], [-4.392836, 4.829533, 5.117494], [0.917109, 5.27154, 14.211173], [-4.399555, 6.959788, 14.615562], [0.893128, 3.075039, 15.14461], [-4.380659, 10.257497, 15.702604], [0.875178, 6.424173, 16.301594], [-4.389763, 8.067932, 16.810951], [0.875723, 4.180681, 17.366304], [2.634585, 5.846054, 17.913784], [-6.151339, 6.41675, 0.315875], [-4.394153, 8.081266, 0.86164], [0.876932, 4.189618, 1.429144], [-4.394153, 5.835206, 1.924897], [0.876378, 2.001802, 2.542078], [-4.393051, 9.191998, 3.087769], [0.876309, 5.315566, 3.625761], [-4.39065, 7.008538, 4.011831], [-6.124734, 7.415788, 13.096171], [-4.409452, 9.241317, 13.092598], [0.915675, 5.278182, 11.979739], [-4.399734, 6.967189, 11.571418], [0.891107, 3.078222, 11.048998], [-4.381566, 10.254668, 10.498712], [-6.146121, 6.429927, 9.8787], [-4.390187, 8.074746, 9.376591], [0.875242, 4.1849, 8.812781], [2.633283, 5.829308, 8.315989], [0.87487, 2.005856, 7.683055], [-4.393484, 9.187968, 7.140725], [0.878034, 5.307855, 6.612166], [-4.397039, 6.99911, 6.218728], [0.875322, 3.024947, 5.11412], [2.632359, 4.828975, 5.114895], [-2.683624, 5.281539, 14.207831], [2.652514, 6.932013, 14.613416], [-2.654291, 3.066372, 15.139841], [-0.884934, 4.716224, 15.677289], [-2.637087, 6.425111, 16.309845], [-0.878528, 2.516726, 16.793044], [-2.634735, 4.177889, 17.367554], [-0.880151, 5.84297, 17.912948], [0.878124, 6.413275, 0.312707], [-0.879784, 2.524304, 0.860114], [-2.635359, 4.191495, 1.429622], [2.6337, 5.835253, 1.921904], [0.876399, 7.557356, 2.538295], [-0.879931, 3.634332, 3.089684], [-2.635699, 5.316666, 3.630542], [-0.882915, 1.449644, 4.011903], [0.882463, 7.411967, 13.097197], [-0.880997, 3.674235, 13.096195], [-2.682716, 5.289595, 11.984197], [2.651269, 6.937282, 11.577093], [-2.653085, 3.070281, 11.053835], [-0.885903, 4.71726, 10.521454], [0.874917, 6.431996, 9.885885], [-0.87893, 2.525209, 9.394965], [-2.635454, 4.183774, 8.811505], [-0.880365, 5.827019, 8.315742], [0.878093, 7.558835, 7.687963], [-0.881998, 3.632388, 7.14334], [-2.635219, 5.312662, 6.609171], [-0.882289, 1.442515, 6.220311], [-2.635724, 3.026005, 5.118367], [-0.877603, 4.830244, 5.117042]]}}, {"cell": "Σ5(310) tilt boundary with one W", "site": "in place of one Co, 0.1 Å from site 5, 12 neighbours at 2.41–2.87 Å and the next at 3.39, -0.2 µB", "energy_from_the_grain_eV": -0.144, "dft_version": "0.2.0", "k_mesh": [5, 4, 2], "energy_eV": -497883.2335602279, "stress_GPa": [[-0.8468, 0.0361, -0.042], [0.0361, 0.4633, 0.4486], [-0.042, 0.4486, -0.4874]], "total_site_moment_bohr_magnetons": 183.99, "start_made_by": "relaxation in the learned potential PET-OMat", "start_angstrom": {"symbols": ["Co", "Co", "Co", "Co", "Co", "Co", "Co", "Co", "Co", "Co", "Co", "Co", "Co", "Co", "Co", "Co", "Co", "Co", "Co", "Co", "Co", "Co", "Co", "Co", "Co", "Co", "Co", "Co", "Co", "Co", "Co", "Co", "Co", "W", "Co", "Co", "Co", "Co", "Co", "Co", "Co", "Co", "Co", "Co", "Co", "Co", "Co", "Co", "Co", "Co", "Co", "Co", "Co", "Co", "Co", "Co", "Co", "Co", "Co", "Co", "Co", "Co", "Co", "Co", "Co", "Co", "Co", "Co", "Co", "Co", "Co", "Co", "Co", "Co", "Co", "Co", "Co", "Co", "Co", "Co", "Co", "Co", "Co", "Co", "Co", "Co", "Co", "Co", "Co", "Co", "Co", "Co", "Co", "Co", "Co", "Co"], "cell": [[3.5138, 5.555806, 0.0], [-7.0276, 5.555806, 0.0], [0.0, 1.111161, 18.178242]], "positions": [[-2.706656, 10.759106, 14.198941], [-0.870343, 6.946316, 14.620284], [-2.616574, 8.612361, 15.155562], [-4.374625, 4.648484, 15.687711], [-6.170462, 6.376394, 16.313455], [-0.869784, 8.040574, 16.816811], [-2.636987, 9.706255, 17.371265], [-4.394929, 5.82045, 17.906243], [-2.637133, 6.39673, 0.319095], [-0.878783, 8.06341, 0.865639], [-2.637106, 9.727845, 1.431797], [-0.878181, 5.823889, 1.931322], [-2.637241, 7.546298, 2.543435], [-0.879539, 9.18212, 3.09119], [-6.14976, 5.307897, 3.62649], [-0.880463, 7.000127, 4.015727], [-2.552374, 7.498362, 13.059261], [-0.847288, 9.318227, 13.120988], [-2.623837, 10.856229, 11.992326], [-0.855575, 6.972283, 11.55429], [-2.627232, 8.668123, 11.03827], [-4.387186, 4.739394, 10.512966], [-2.637263, 6.462523, 9.88151], [-0.874667, 8.106725, 9.384701], [-2.634048, 9.766701, 8.80473], [-4.393504, 5.851371, 8.31716], [-2.636483, 7.580353, 7.686082], [-0.879256, 9.20357, 7.14313], [-6.149878, 5.328444, 6.604486], [-0.880985, 7.011242, 6.222041], [-2.636697, 8.583148, 5.118969], [-4.394066, 4.829055, 5.115887], [0.858966, 5.240115, 14.197893], [-4.388398, 6.868631, 14.493043], [0.838852, 3.05167, 15.133413], [-4.424204, 10.215923, 15.704555], [0.88593, 6.398215, 16.31595], [-4.401341, 8.040524, 16.801131], [0.878348, 4.148029, 17.388667], [2.629553, 5.814634, 17.926292], [-6.150832, 6.389802, 0.31639], [-4.393082, 8.055885, 0.864328], [0.880206, 4.174919, 1.442303], [-4.394336, 5.817401, 1.920638], [0.878812, 1.989574, 2.542429], [-4.391575, 9.18086, 3.096084], [0.877666, 5.311704, 3.632306], [-4.393502, 6.995792, 4.013678], [-6.219088, 7.465337, 13.051598], [-4.405736, 9.254038, 13.039611], [0.868791, 5.279914, 11.983897], [-4.386321, 7.002104, 11.596516], [0.868392, 3.099992, 11.036317], [-4.390151, 10.276658, 10.516709], [-6.149246, 6.458411, 9.88696], [-4.392706, 8.101981, 9.388739], [0.874498, 4.207159, 8.805992], [2.636337, 5.846266, 8.316354], [0.876782, 2.021615, 7.687812], [-4.394106, 9.202503, 7.146792], [0.87613, 5.32784, 6.604684], [-4.393503, 7.011697, 6.221516], [0.877166, 3.028568, 5.119377], [2.635143, 4.830427, 5.118316], [-2.53626, 5.229859, 14.205183], [2.625549, 6.905859, 14.588547], [-2.609102, 3.057021, 15.151617], [-0.85844, 4.693077, 15.739477], [-2.618403, 6.389006, 16.331486], [-0.874438, 2.482687, 16.807185], [-2.631386, 4.1557, 17.381212], [-0.868913, 5.825119, 17.93655], [0.883333, 6.394932, 0.326401], [-0.877325, 2.503307, 0.870708], [-2.635385, 4.176359, 1.432694], [2.636491, 5.818741, 1.930328], [0.878394, 7.548362, 2.545814], [-0.879449, 3.627215, 3.094142], [-2.637908, 5.309744, 3.62717], [-0.876507, 1.443712, 4.015907], [0.863079, 7.4441, 13.099361], [-0.896732, 3.686853, 13.060033], [-2.642336, 5.316477, 11.997933], [2.599843, 6.960453, 11.558716], [-2.639043, 3.108181, 11.06403], [-0.892073, 4.728059, 10.51425], [0.874888, 6.449084, 9.868364], [-0.887717, 2.54453, 9.385376], [-2.638177, 4.207973, 8.808155], [-0.884344, 5.847663, 8.312925], [0.876114, 7.578483, 7.682035], [-0.880999, 3.646849, 7.144167], [-2.639147, 5.328441, 6.604882], [-0.878647, 1.454805, 6.223317], [-2.636841, 3.027449, 5.118059], [-0.881678, 4.830534, 5.117424]]}, "relaxed_by_dft_angstrom": {"symbols": ["Co", "Co", "Co", "Co", "Co", "Co", "Co", "Co", "Co", "Co", "Co", "Co", "Co", "Co", "Co", "Co", "Co", "Co", "Co", "Co", "Co", "Co", "Co", "Co", "Co", "Co", "Co", "Co", "Co", "Co", "Co", "Co", "Co", "W", "Co", "Co", "Co", "Co", "Co", "Co", "Co", "Co", "Co", "Co", "Co", "Co", "Co", "Co", "Co", "Co", "Co", "Co", "Co", "Co", "Co", "Co", "Co", "Co", "Co", "Co", "Co", "Co", "Co", "Co", "Co", "Co", "Co", "Co", "Co", "Co", "Co", "Co", "Co", "Co", "Co", "Co", "Co", "Co", "Co", "Co", "Co", "Co", "Co", "Co", "Co", "Co", "Co", "Co", "Co", "Co", "Co", "Co", "Co", "Co", "Co", "Co"], "cell": [[3.5138, 5.555806, 0.0], [-7.0276, 5.555806, 0.0], [0.0, 1.111161, 18.178242]], "positions": [[-2.716327, 10.739957, 14.19782], [-0.863659, 6.951674, 14.615482], [-2.61144, 8.616583, 15.15941], [-4.37341, 4.650524, 15.687768], [-6.178129, 6.372186, 16.318257], [-0.864273, 8.042628, 16.828539], [-2.634958, 9.702501, 17.372609], [-4.392878, 5.815087, 17.909635], [-2.6338, 6.392627, 0.321916], [-0.875817, 8.06021, 0.873377], [-2.636461, 9.722089, 1.433418], [-0.876872, 5.819125, 1.932859], [-2.637849, 7.542264, 2.545388], [-0.878856, 9.17878, 3.096397], [-6.149943, 5.30046, 3.624679], [-0.881858, 6.998878, 4.013917], [-2.538002, 7.536749, 13.057136], [-0.81657, 9.309607, 13.108303], [-2.626922, 10.866573, 11.995891], [-0.851327, 6.974689, 11.556133], [-2.623683, 8.677631, 11.041678], [-4.383366, 4.747424, 10.510541], [-2.635421, 6.46363, 9.881076], [-0.87234, 8.108953, 9.387412], [-2.632685, 9.766264, 8.801149], [-4.391837, 5.851375, 8.312848], [-2.63578, 7.582231, 7.683255], [-0.877565, 9.205016, 7.140379], [-6.149765, 5.327353, 6.60811], [-0.88148, 7.013242, 6.220349], [-2.63775, 8.583396, 5.11312], [-4.395923, 4.832617, 5.117768], [0.857078, 5.234885, 14.195574], [-4.391982, 6.877589, 14.470174], [0.83695, 3.057937, 15.139905], [-4.423177, 10.206135, 15.712593], [0.884225, 6.400739, 16.317135], [-4.40457, 8.033706, 16.823337], [0.875922, 4.144686, 17.393345], [2.629382, 5.811139, 17.929671], [-6.153004, 6.386018, 0.320286], [-4.39261, 8.055017, 0.868949], [0.880642, 4.169888, 1.442876], [-4.394095, 5.812755, 1.92466], [0.879987, 1.986984, 2.54297], [-4.392337, 9.178838, 3.100874], [0.880254, 5.306624, 3.631245], [-4.395336, 6.995881, 4.012812], [-6.24335, 7.489823, 13.046557], [-4.426334, 9.249159, 13.012885], [0.864593, 5.277208, 11.97699], [-4.387524, 7.013106, 11.598968], [0.862572, 3.099284, 11.033152], [-4.391885, 10.277593, 10.505075], [-6.149486, 6.454991, 9.882908], [-4.391578, 8.099384, 9.385681], [0.873445, 4.206435, 8.800042], [2.634622, 5.845535, 8.313169], [0.875103, 2.024015, 7.686638], [-4.394508, 9.203797, 7.14322], [0.876364, 5.326446, 6.6037], [-4.395485, 7.014525, 6.22055], [0.8777, 3.02905, 5.119499], [2.637409, 4.832912, 5.120284], [-2.523659, 5.226559, 14.211592], [2.625536, 6.907611, 14.595652], [-2.611954, 3.0576, 15.151681], [-0.857682, 4.684754, 15.737632], [-2.607643, 6.391996, 16.333117], [-0.876417, 2.478961, 16.81782], [-2.628588, 4.156316, 17.382922], [-0.869173, 5.819906, 17.939399], [0.882844, 6.391561, 0.328723], [-0.878725, 2.500714, 0.874777], [-2.635547, 4.174154, 1.438862], [2.635776, 5.816159, 1.931021], [0.879646, 7.543553, 2.551505], [-0.878692, 3.623493, 3.099633], [-2.638392, 5.305497, 3.629323], [-0.872939, 1.441909, 4.015698], [0.872699, 7.438307, 13.098011], [-0.90601, 3.683728, 13.050403], [-2.639023, 5.337858, 12.005701], [2.597014, 6.954096, 11.551358], [-2.64078, 3.117563, 11.068699], [-0.896764, 4.725814, 10.508787], [0.872138, 6.448476, 9.865559], [-0.89304, 2.545879, 9.383538], [-2.640765, 4.209817, 8.803378], [-0.88517, 5.848151, 8.311601], [0.875074, 7.57908, 7.679481], [-0.884821, 3.649073, 7.14014], [-2.638522, 5.331101, 6.602997], [-0.879728, 1.456761, 6.22219], [-2.636968, 3.028014, 5.114703], [-0.880789, 4.833963, 5.117258]]}}, {"cell": "Σ5(310) tilt boundary with one W", "site": "in place of one Co, 0.1 Å from site 4, 12 neighbours at 2.42–2.75 Å and the next at 3.34, -0.2 µB", "energy_from_the_grain_eV": -0.082, "dft_version": "0.2.0", "k_mesh": [5, 4, 2], "energy_eV": -497883.1728661749, "stress_GPa": [[-1.0067, 0.0509, -0.0202], [0.0509, 0.2454, 0.086], [-0.0202, 0.086, -0.4268]], "total_site_moment_bohr_magnetons": 183.9, "start_made_by": "relaxation in the learned potential PET-OMat", "start_angstrom": {"symbols": ["Co", "Co", "Co", "Co", "Co", "Co", "Co", "Co", "Co", "Co", "Co", "Co", "Co", "Co", "Co", "Co", "Co", "Co", "Co", "Co", "Co", "Co", "Co", "Co", "Co", "Co", "Co", "Co", "Co", "Co", "Co", "Co", "Co", "Co", "Co", "W", "Co", "Co", "Co", "Co", "Co", "Co", "Co", "Co", "Co", "Co", "Co", "Co", "Co", "Co", "Co", "Co", "Co", "Co", "Co", "Co", "Co", "Co", "Co", "Co", "Co", "Co", "Co", "Co", "Co", "Co", "Co", "Co", "Co", "Co", "Co", "Co", "Co", "Co", "Co", "Co", "Co", "Co", "Co", "Co", "Co", "Co", "Co", "Co", "Co", "Co", "Co", "Co", "Co", "Co", "Co", "Co", "Co", "Co", "Co", "Co"], "cell": [[3.5138, 5.555806, 0.0], [-7.0276, 5.555806, 0.0], [0.0, 1.111161, 18.178242]], "positions": [[-2.531091, 10.84885, 14.159007], [-0.880105, 6.934206, 14.586046], [-2.552412, 8.62616, 15.118909], [-4.381583, 4.731372, 15.713743], [-6.129685, 6.448021, 16.305283], [-0.874231, 8.072732, 16.807448], [-2.609091, 9.729288, 17.40281], [-4.385514, 5.836746, 17.932531], [-2.626567, 6.411893, 0.326302], [-0.867675, 8.073846, 0.877457], [-2.635405, 9.745319, 1.43809], [-0.875819, 5.829402, 1.936805], [-2.636973, 7.559147, 2.544365], [-0.877618, 9.191485, 3.09597], [-6.148682, 5.316629, 3.63541], [-0.883601, 7.006122, 4.020225], [-2.63744, 7.43887, 13.084833], [-0.879849, 9.232173, 13.072384], [-2.640933, 10.82123, 11.964134], [-0.884493, 6.94671, 11.585631], [-2.632958, 8.630757, 11.052376], [-4.390469, 4.704194, 10.514856], [-2.635537, 6.429907, 9.88411], [-0.879968, 8.078168, 9.38992], [-2.634419, 9.74217, 8.809521], [-4.392761, 5.828235, 8.318453], [-2.636004, 7.559986, 7.689581], [-0.879973, 9.186599, 7.146687], [-6.150097, 5.312897, 6.610639], [-0.879971, 6.996094, 6.226671], [-2.636194, 8.579696, 5.124284], [-4.393218, 4.825911, 5.122216], [0.792962, 5.263595, 14.155051], [-4.376591, 7.012642, 14.619813], [0.810852, 3.054027, 15.11634], [-4.385886, 10.248103, 15.635229], [0.845545, 6.431476, 16.298453], [-4.380068, 8.041206, 16.831339], [0.847068, 4.160146, 17.392051], [2.628603, 5.84683, 17.93568], [-6.155954, 6.403796, 0.318685], [-4.394249, 8.080923, 0.856994], [0.873037, 4.184716, 1.435419], [-4.391865, 5.83624, 1.927888], [0.877332, 1.999557, 2.541825], [-4.395383, 9.188386, 3.091769], [0.875975, 5.316824, 3.639903], [-4.394153, 7.004509, 4.017787], [-6.134956, 7.445959, 13.078861], [-4.389005, 9.24914, 13.057615], [0.884894, 5.264845, 11.961592], [-4.388063, 6.948643, 11.588993], [0.879732, 3.075879, 11.049192], [-4.391886, 10.259418, 10.5041], [-6.149658, 6.437368, 9.880657], [-4.390462, 8.077314, 9.391265], [0.877854, 4.18628, 8.808329], [2.63504, 5.829457, 8.316728], [0.879063, 2.006391, 7.686217], [-4.39153, 9.187828, 7.147332], [0.877297, 5.311692, 6.609111], [-4.391152, 6.997397, 6.225529], [0.877738, 3.023747, 5.124296], [2.635589, 4.823712, 5.11976], [-2.654266, 5.269635, 14.202761], [2.616943, 6.961441, 14.535817], [-2.651222, 3.071875, 15.123608], [-0.898099, 4.697652, 15.693729], [-2.623371, 6.43316, 16.311201], [-0.896305, 2.486261, 16.78488], [-2.632771, 4.171572, 17.380339], [-0.880543, 5.838006, 17.925853], [0.875204, 6.401588, 0.322026], [-0.890313, 2.508882, 0.868156], [-2.632267, 4.187372, 1.442731], [2.629738, 5.82846, 1.937731], [0.877871, 7.555169, 2.554569], [-0.878958, 3.631002, 3.096162], [-2.637611, 5.31937, 3.636063], [-0.873955, 1.448275, 4.020538], [0.862083, 7.44423, 13.080963], [-0.880629, 3.674519, 13.065449], [-2.633619, 5.26279, 11.988889], [2.634923, 6.956881, 11.595531], [-2.637715, 3.076529, 11.05154], [-0.88018, 4.701276, 10.512892], [0.878409, 6.437915, 9.880217], [-0.879201, 2.521953, 9.391104], [-2.636313, 4.184559, 8.808741], [-0.879286, 5.827917, 8.318739], [0.877516, 7.561261, 7.68549], [-0.879004, 3.631055, 7.146746], [-2.637142, 5.311215, 6.612059], [-0.878309, 1.440695, 6.22645], [-2.636392, 3.022437, 5.122625], [-0.881628, 4.824994, 5.121401]]}, "relaxed_by_dft_angstrom": {"symbols": ["Co", "Co", "Co", "Co", "Co", "Co", "Co", "Co", "Co", "Co", "Co", "Co", "Co", "Co", "Co", "Co", "Co", "Co", "Co", "Co", "Co", "Co", "Co", "Co", "Co", "Co", "Co", "Co", "Co", "Co", "Co", "Co", "Co", "Co", "Co", "W", "Co", "Co", "Co", "Co", "Co", "Co", "Co", "Co", "Co", "Co", "Co", "Co", "Co", "Co", "Co", "Co", "Co", "Co", "Co", "Co", "Co", "Co", "Co", "Co", "Co", "Co", "Co", "Co", "Co", "Co", "Co", "Co", "Co", "Co", "Co", "Co", "Co", "Co", "Co", "Co", "Co", "Co", "Co", "Co", "Co", "Co", "Co", "Co", "Co", "Co", "Co", "Co", "Co", "Co", "Co", "Co", "Co", "Co", "Co", "Co"], "cell": [[3.5138, 5.555806, 0.0], [-7.0276, 5.555806, 0.0], [0.0, 1.111161, 18.178242]], "positions": [[-2.511568, 10.850652, 14.160279], [-0.880667, 6.93711, 14.589006], [-2.537289, 8.624111, 15.110759], [-4.370123, 4.72637, 15.708892], [-6.12817, 6.453608, 16.302744], [-0.867001, 8.071644, 16.819092], [-2.597854, 9.728832, 17.403829], [-4.388707, 5.83974, 17.93393], [-2.62409, 6.412682, 0.330818], [-0.869771, 8.071354, 0.883518], [-2.634417, 9.74353, 1.437734], [-0.874707, 5.828366, 1.939122], [-2.635999, 7.560134, 2.553174], [-0.874871, 9.190121, 3.100454], [-6.148706, 5.311714, 3.634747], [-0.881762, 7.004939, 4.023283], [-2.630109, 7.43661, 13.078557], [-0.871325, 9.238913, 13.062158], [-2.638619, 10.827391, 11.966211], [-0.886842, 6.941131, 11.575656], [-2.632339, 8.632881, 11.047711], [-4.392962, 4.704706, 10.514973], [-2.635969, 6.430412, 9.879478], [-0.87998, 8.079195, 9.386214], [-2.635434, 9.743647, 8.807224], [-4.394387, 5.829177, 8.317213], [-2.636455, 7.559677, 7.688688], [-0.880594, 9.189557, 7.14575], [-6.149912, 5.314278, 6.610946], [-0.881061, 6.999933, 6.228338], [-2.636831, 8.581455, 5.12726], [-4.393358, 4.831193, 5.123236], [0.777516, 5.245978, 14.15476], [-4.371791, 7.039881, 14.629851], [0.797685, 3.042082, 15.11137], [-4.382643, 10.237413, 15.591978], [0.842028, 6.430823, 16.29393], [-4.379572, 8.041646, 16.853493], [0.839319, 4.154376, 17.394077], [2.625854, 5.839568, 17.939499], [-6.157971, 6.402128, 0.322265], [-4.392455, 8.078702, 0.864073], [0.871763, 4.181883, 1.43829], [-4.391467, 5.833031, 1.932912], [0.876335, 1.995952, 2.546544], [-4.396244, 9.187197, 3.098842], [0.876087, 5.315943, 3.637746], [-4.395611, 7.005065, 4.01999], [-6.125365, 7.45375, 13.073751], [-4.36997, 9.24729, 13.028482], [0.885447, 5.259813, 11.962348], [-4.384004, 6.947031, 11.58125], [0.880087, 3.073488, 11.045699], [-4.389607, 10.260441, 10.504686], [-6.151778, 6.438166, 9.879747], [-4.389107, 8.078988, 9.391947], [0.879273, 4.187242, 8.809586], [2.634815, 5.831537, 8.315848], [0.877972, 2.009171, 7.68792], [-4.391927, 9.190289, 7.146658], [0.876636, 5.312757, 6.610612], [-4.394346, 7.00185, 6.227162], [0.877304, 3.026514, 5.121606], [2.63515, 4.829557, 5.122745], [-2.654703, 5.271671, 14.202599], [2.61666, 6.963664, 14.514832], [-2.65004, 3.067751, 15.116883], [-0.907935, 4.691456, 15.700948], [-2.621654, 6.439763, 16.31669], [-0.902511, 2.482603, 16.796219], [-2.633623, 4.176002, 17.382977], [-0.874894, 5.836415, 17.927885], [0.874697, 6.400305, 0.32351], [-0.889023, 2.509507, 0.873898], [-2.632385, 4.188094, 1.443732], [2.628583, 5.826983, 1.937597], [0.87906, 7.55209, 2.556466], [-0.881109, 3.631506, 3.100756], [-2.636333, 5.317512, 3.63779], [-0.874368, 1.448222, 4.022433], [0.845441, 7.429351, 13.079996], [-0.908294, 3.682017, 13.068969], [-2.63788, 5.267252, 11.986731], [2.633782, 6.961379, 11.595667], [-2.64115, 3.07338, 11.052997], [-0.880822, 4.699079, 10.514076], [0.879568, 6.435396, 9.879525], [-0.882233, 2.522333, 9.390502], [-2.638407, 4.184567, 8.809689], [-0.879068, 5.826761, 8.31947], [0.876216, 7.561359, 7.686468], [-0.881276, 3.633346, 7.148934], [-2.636844, 5.311427, 6.613331], [-0.878079, 1.444979, 6.228322], [-2.637152, 3.024084, 5.120478], [-0.880787, 4.827934, 5.124466]]}}, {"cell": "clean Σ5(100) twist boundary", "dft_version": "0.2.0", "k_mesh": [4, 4, 2], "energy_eV": -513145.8008726877, "stress_GPa": [[2.1205, -0.0032, 0.052], [-0.0032, 2.1253, -0.1039], [0.052, -0.1039, 0.7762]], "total_site_moment_bohr_magnetons": 195.7, "start_made_by": "relaxation in the learned potential PET-OMat", "start_angstrom": {"symbols": ["Co", "Co", "Co", "Co", "Co", "Co", "Co", "Co", "Co", "Co", "Co", "Co", "Co", "Co", "Co", "Co", "Co", "Co", "Co", "Co", "Co", "Co", "Co", "Co", "Co", "Co", "Co", "Co", "Co", "Co", "Co", "Co", "Co", "Co", "Co", "Co", "Co", "Co", "Co", "Co", "Co", "Co", "Co", "Co", "Co", "Co", "Co", "Co", "Co", "Co", "Co", "Co", "Co", "Co", "Co", "Co", "Co", "Co", "Co", "Co", "Co", "Co", "Co", "Co", "Co", "Co", "Co", "Co", "Co", "Co", "Co", "Co", "Co", "Co", "Co", "Co", "Co", "Co", "Co", "Co", "Co", "Co", "Co", "Co", "Co", "Co", "Co", "Co", "Co", "Co", "Co", "Co", "Co", "Co", "Co", "Co", "Co", "Co", "Co", "Co"], "cell": [[7.453895, -2.484632, 0.0], [2.484632, 7.453895, 0.0], [0.041411, -0.082821, 18.012229]], "positions": [[7.555285, 2.411191, 14.566749], [2.457577, 2.412761, 14.564645], [2.53662, 4.83325, 14.547994], [4.999454, 2.428413, 14.39701], [7.508661, -0.006897, 14.579157], [8.761604, 3.664341, 16.238944], [3.777966, 3.635213, 16.248772], [6.243269, 1.19243, 16.242713], [1.264661, 1.160509, 16.253542], [1.291151, 3.660859, 16.351185], [2.486001, 7.464932, 0.010518], [7.440442, 0.000803, 0.009139], [7.444361, 2.511895, 0.010707], [2.500426, 2.479785, 0.010321], [2.503322, 4.995065, 0.011922], [1.223394, 1.243916, 1.786878], [1.245772, 3.738006, 1.681547], [8.720062, 3.747938, 1.788441], [3.739682, 3.717143, 1.787354], [6.204811, 1.275381, 1.787699], [2.422438, 2.496818, 3.469056], [2.486878, 4.914631, 3.468794], [2.488417, 7.46432, 3.637353], [7.458682, 0.075435, 3.467399], [7.521989, 2.493816, 3.467871], [2.769241, 5.7717, 12.472725], [7.165768, -0.792041, 12.474829], [6.664953, 2.788164, 12.49148], [8.703415, 1.23207, 12.642464], [3.291428, 2.215989, 12.460317], [6.980185, 1.015601, 10.80053], [1.482067, 2.015431, 10.790702], [8.460918, 2.968712, 10.796761], [2.963584, 3.974241, 10.785932], [7.464391, -2.47404, 10.688289], [8.698516, 1.25148, 9.016727], [3.215246, 2.239615, 9.018106], [2.741839, 5.705359, 9.016538], [7.203685, -0.715155, 9.016925], [6.733015, 2.747258, 9.015323], [2.964139, 3.974005, 7.240367], [4.972838, 2.495453, 7.345698], [6.980726, 1.01503, 7.238804], [1.48323, 2.018467, 7.239891], [8.462793, 2.970995, 7.239546], [7.170519, -0.787765, 5.558189], [6.658802, 2.782363, 5.558451], [8.699477, 1.253781, 5.389892], [3.285895, 2.209428, 5.559846], [2.773953, 5.778308, 5.559375], [2.586021, -0.073441, 14.566749], [7.426841, 4.897393, 14.564645], [5.021252, -0.136013, 14.547994], [2.514822, 7.397676, 14.39701], [5.024029, 4.962367, 14.579157], [3.792341, 1.17971, 16.238944], [6.262598, -1.33405, 16.248772], [3.758637, 6.161694, 16.242713], [6.233924, 3.645141, 16.253542], [6.260415, 6.145491, 16.351185], [4.970633, 2.495669, 0.010518], [4.95581, 4.970066, 0.009139], [2.475097, 0.027263, 0.010707], [7.469689, 4.964416, 0.010321], [4.987954, 0.025801, 0.011922], [6.192657, 3.728548, 1.786878], [6.215035, 6.222638, 1.681547], [3.750799, 1.263307, 1.788441], [6.224313, -1.25212, 1.787354], [3.720179, 6.244645, 1.787699], [7.391701, 4.98145, 3.469056], [4.97151, -0.054632, 3.468794], [4.973049, 2.495057, 3.637353], [4.97405, 5.044698, 3.467399], [2.552725, 0.009185, 3.467871], [5.253872, 0.802436, 12.472725], [4.681136, 4.177223, 12.474829], [1.69569, 0.303532, 12.49148], [3.734152, -1.252562, 12.642464], [8.260691, 4.700621, 12.460317], [4.495553, 5.984865, 10.80053], [6.451331, 4.500063, 10.790702], [3.491655, 0.48408, 10.796761], [5.448216, -0.995022, 10.785932], [4.979759, 2.495223, 10.688289], [3.729253, -1.233151, 9.016727], [8.184509, 4.724247, 9.018106], [5.226471, 0.736095, 9.016538], [4.719053, 4.254109, 9.016925], [1.763752, 0.262626, 9.015323], [5.448771, -0.995259, 7.240367], [7.45747, -2.473811, 7.345698], [4.496095, 5.984294, 7.238804], [6.452494, 4.503098, 7.239891], [3.49353, 0.486364, 7.239546], [4.685887, 4.181498, 5.558189], [1.689539, 0.297731, 5.558451], [3.730213, -1.230851, 5.389892], [8.255159, 4.69406, 5.559846], [5.258585, 0.809045, 5.559375]]}, "relaxed_by_dft_angstrom": {"symbols": ["Co", "Co", "Co", "Co", "Co", "Co", "Co", "Co", "Co", "Co", "Co", "Co", "Co", "Co", "Co", "Co", "Co", "Co", "Co", "Co", "Co", "Co", "Co", "Co", "Co", "Co", "Co", "Co", "Co", "Co", "Co", "Co", "Co", "Co", "Co", "Co", "Co", "Co", "Co", "Co", "Co", "Co", "Co", "Co", "Co", "Co", "Co", "Co", "Co", "Co", "Co", "Co", "Co", "Co", "Co", "Co", "Co", "Co", "Co", "Co", "Co", "Co", "Co", "Co", "Co", "Co", "Co", "Co", "Co", "Co", "Co", "Co", "Co", "Co", "Co", "Co", "Co", "Co", "Co", "Co", "Co", "Co", "Co", "Co", "Co", "Co", "Co", "Co", "Co", "Co", "Co", "Co", "Co", "Co", "Co", "Co", "Co", "Co", "Co", "Co"], "cell": [[7.453895, -2.484632, 0.0], [2.484632, 7.453895, 0.0], [0.041411, -0.082821, 18.012229]], "positions": [[7.574829, 2.418711, 14.557733], [2.432145, 2.408647, 14.555177], [2.541164, 4.8124, 14.54188], [4.997622, 2.438359, 14.390403], [7.501468, 0.018266, 14.568661], [8.760157, 3.667073, 16.238679], [3.775393, 3.638, 16.252567], [6.242209, 1.196888, 16.241998], [1.262055, 1.164891, 16.256473], [1.288668, 3.663792, 16.35432], [2.48478, 7.466717, 0.010639], [7.432556, 0.006865, 0.010212], [7.447611, 2.520779, 0.010316], [2.496038, 2.474037, 0.010935], [2.510206, 4.99364, 0.011153], [1.222444, 1.245851, 1.785334], [1.245297, 3.739597, 1.678866], [8.720533, 3.748169, 1.787261], [3.738557, 3.717602, 1.785328], [6.205424, 1.27712, 1.787202], [2.399749, 2.491655, 3.476951], [2.492056, 4.89271, 3.477289], [2.486952, 7.46588, 3.64385], [7.45224, 0.099365, 3.477366], [7.544876, 2.500732, 3.477572], [2.786984, 5.782823, 12.481741], [7.147217, -0.809918, 12.484297], [6.650999, 2.804309, 12.497594], [8.710272, 1.224636, 12.649071], [3.307243, 2.195138, 12.470813], [6.981502, 1.012804, 10.800795], [1.482753, 2.0117, 10.786907], [8.463848, 2.965188, 10.797476], [2.965526, 3.969527, 10.783001], [7.465246, -2.477787, 10.685154], [8.699212, 1.249433, 9.016606], [3.215365, 2.22967, 9.017033], [2.750897, 5.702629, 9.016929], [7.196454, -0.715217, 9.016311], [6.736006, 2.75362, 9.016092], [2.965117, 3.972084, 7.241911], [4.973826, 2.494118, 7.348379], [6.981194, 1.015268, 7.239984], [1.482923, 2.017292, 7.241917], [8.464552, 2.970443, 7.240043], [7.152775, -0.802818, 5.550295], [6.644372, 2.799658, 5.549956], [8.699845, 1.251672, 5.383395], [3.301175, 2.189917, 5.549879], [2.793218, 5.792469, 5.549673], [2.605566, -0.06592, 14.557733], [7.401409, 4.893279, 14.555177], [5.025795, -0.156864, 14.54188], [2.51299, 7.407622, 14.390403], [5.016837, 4.987529, 14.568661], [3.790894, 1.182442, 16.238679], [6.260024, -1.331263, 16.252567], [3.757577, 6.166151, 16.241998], [6.231318, 3.649522, 16.256473], [6.257931, 6.148423, 16.35432], [4.969412, 2.497453, 0.010639], [4.947925, 4.976129, 0.010212], [2.478348, 0.036147, 0.010316], [7.465301, 4.958669, 0.010935], [4.994838, 0.024376, 0.011153], [6.191707, 3.730483, 1.785334], [6.21456, 6.224229, 1.678866], [3.751269, 1.263538, 1.787261], [6.223189, -1.251661, 1.785328], [3.720792, 6.246383, 1.787202], [7.369012, 4.976286, 3.476951], [4.976688, -0.076554, 3.477289], [4.971583, 2.496616, 3.64385], [4.967609, 5.068629, 3.477366], [2.575613, 0.016101, 3.477572], [5.271616, 0.813559, 12.481741], [4.662586, 4.159346, 12.484297], [1.681735, 0.319677, 12.497594], [3.741009, -1.259995, 12.649071], [8.276506, 4.679769, 12.470813], [4.49687, 5.982068, 10.800795], [6.452016, 4.496331, 10.786907], [3.494584, 0.480557, 10.797476], [5.450158, -0.999736, 10.783001], [4.980614, 2.491477, 10.685154], [3.729948, -1.235199, 9.016606], [8.184628, 4.714302, 9.017033], [5.235528, 0.733366, 9.016929], [4.711823, 4.254047, 9.016311], [1.766742, 0.268989, 9.016092], [5.449749, -0.99718, 7.241911], [7.458458, -2.475146, 7.348379], [4.496562, 5.984532, 7.239984], [6.452186, 4.501924, 7.241917], [3.495288, 0.485811, 7.240043], [4.668143, 4.166445, 5.550295], [1.675108, 0.315026, 5.549956], [3.730581, -1.232959, 5.383395], [8.270438, 4.674549, 5.549879], [5.27785, 0.823206, 5.549673]]}}, {"cell": "Σ5(100) twist boundary with one W", "site": "in place of one Co, with the grains slid, 12 neighbours at 2.58–2.64 Å and the next at 3.39, -0.2 µB", "energy_from_the_grain_eV": -0.329, "dft_version": "0.2.0", "k_mesh": [4, 4, 2], "energy_eV": -518410.6168618052, "stress_GPa": [[1.4675, -0.0037, 0.0545], [-0.0037, 1.4758, -0.1029], [0.0545, -0.1029, -0.1416]], "total_site_moment_bohr_magnetons": 192.65, "start_made_by": "relaxation in the learned potential PET-OMat", "start_angstrom": {"symbols": ["Co", "Co", "Co", "Co", "Co", "Co", "Co", "Co", "Co", "Co", "Co", "Co", "Co", "Co", "Co", "Co", "Co", "Co", "Co", "Co", "Co", "Co", "Co", "Co", "Co", "Co", "Co", "Co", "Co", "Co", "Co", "Co", "Co", "Co", "Co", "Co", "Co", "Co", "Co", "Co", "Co", "Co", "Co", "Co", "Co", "Co", "Co", "Co", "Co", "Co", "Co", "Co", "Co", "Co", "Co", "Co", "Co", "Co", "Co", "Co", "Co", "Co", "Co", "Co", "Co", "Co", "Co", "Co", "Co", "Co", "Co", "Co", "Co", "Co", "Co", "Co", "Co", "Co", "Co", "Co", "Co", "Co", "Co", "Co", "Co", "Co", "Co", "Co", "Co", "Co", "Co", "Co", "Co", "Co", "Co", "Co", "Co", "Co", "Co", "W"], "cell": [[7.453895, -2.484632, 0.0], [2.484632, 7.453895, 0.0], [0.041411, -0.082821, 18.012229]], "positions": [[7.029799, 2.108152, 14.542575], [1.994094, 2.178977, 14.393176], [2.048923, 4.695911, 14.57862], [4.574727, 2.173189, 14.564791], [6.922994, -0.292269, 14.558387], [8.22861, 3.433805, 16.242706], [3.250697, 3.399062, 16.259046], [5.764202, 0.934357, 16.355085], [0.810102, 0.939709, 16.242097], [0.794242, 3.392484, 16.254588], [1.980327, 7.23718, 0.0055], [6.966033, -0.244166, 0.012817], [6.978906, 2.272879, 0.012827], [1.985261, 2.243473, 0.007266], [1.981618, 4.724657, 0.002688], [0.771256, 1.012057, 1.777344], [0.764047, 3.474186, 1.780652], [8.199616, 3.516016, 1.776057], [3.207971, 3.487967, 1.773437], [5.719686, 1.00828, 1.696051], [1.968568, 2.243747, 3.643145], [2.002969, 4.77075, 3.473637], [2.049797, 7.21157, 3.471619], [6.917628, -0.215069, 3.453815], [6.986034, 2.218599, 3.452767], [3.255058, 5.967809, 12.660289], [7.744248, -0.530715, 12.477058], [7.226272, 3.057768, 12.486029], [9.158255, 1.440433, 12.490489], [3.700611, 2.52345, 12.510579], [7.437515, 1.244063, 10.794455], [1.99953, 2.248123, 10.699883], [8.971705, 3.253791, 10.816852], [3.470866, 4.252226, 10.803254], [7.965729, -2.249328, 10.809383], [9.19449, 1.52797, 9.035], [3.747036, 2.496142, 9.027817], [3.241323, 5.975327, 9.035626], [7.685952, -0.490081, 9.031823], [7.218721, 2.989115, 9.031554], [3.452476, 4.260306, 7.255293], [5.477462, 2.743034, 7.279361], [7.454107, 1.252409, 7.280663], [1.99191, 2.251262, 7.357967], [8.972313, 3.276054, 7.252856], [7.784274, -0.564474, 5.549969], [7.264849, 3.111109, 5.546379], [9.113923, 1.468898, 5.554431], [3.650364, 2.553103, 5.544391], [3.252469, 5.994379, 5.381085], [2.062468, -0.376794, 14.54318], [6.962899, 4.663303, 14.393102], [4.535327, -0.273435, 14.577712], [2.089968, 7.144904, 14.565184], [4.438534, 4.674662, 14.55891], [3.262698, 0.947815, 16.244251], [5.736566, -1.566767, 16.260248], [3.2797, 5.903808, 16.350933], [5.77802, 3.420966, 16.243788], [5.766964, 5.875804, 16.253395], [4.462641, 2.266181, 0.012029], [4.479384, 4.723592, 0.00607], [2.011146, -0.213565, 0.006394], [6.954987, 4.728005, 0.007374], [4.467777, -0.246918, 0.009631], [5.735617, 3.509, 1.783115], [5.72155, 5.954465, 1.774175], [3.218674, 1.026639, 1.782168], [5.697497, -1.492596, 1.780016], [3.235066, 5.977327, 1.679235], [6.937982, 4.728794, 3.642352], [4.479907, -0.221458, 3.450239], [4.511164, 2.251328, 3.448657], [4.40783, 4.761921, 3.477149], [2.009652, -0.290228, 3.477053], [5.73949, 0.998782, 12.656427], [5.261439, 4.437601, 12.478067], [2.260096, 0.575293, 12.487819], [4.191719, -1.042476, 12.48883], [8.667788, 5.009085, 12.511509], [4.951864, 6.211958, 10.801636], [6.968388, 4.732913, 10.699522], [4.001758, 0.767554, 10.809873], [5.957557, -0.718221, 10.79634], [5.478984, 2.721378, 10.802313], [4.221254, -0.965366, 9.030664], [8.724692, 4.976529, 9.032404], [5.725759, 1.005907, 9.02915], [5.192439, 4.483567, 9.035613], [2.246058, 0.49594, 9.035423], [5.963181, -0.728128, 7.281327], [7.986877, -2.244743, 7.255533], [4.950879, 6.196304, 7.255122], [6.960961, 4.73565, 7.357673], [3.98511, 0.766123, 7.277091], [5.239296, 4.39095, 5.554411], [2.308913, 0.566275, 5.5527], [4.158161, -1.075491, 5.549334], [8.679616, 5.051183, 5.54906], [5.738263, 1.022766, 5.383892]]}, "relaxed_by_dft_angstrom": {"symbols": ["Co", "Co", "Co", "Co", "Co", "Co", "Co", "Co", "Co", "Co", "Co", "Co", "Co", "Co", "Co", "Co", "Co", "Co", "Co", "Co", "Co", "Co", "Co", "Co", "Co", "Co", "Co", "Co", "Co", "Co", "Co", "Co", "Co", "Co", "Co", "Co", "Co", "Co", "Co", "Co", "Co", "Co", "Co", "Co", "Co", "Co", "Co", "Co", "Co", "Co", "Co", "Co", "Co", "Co", "Co", "Co", "Co", "Co", "Co", "Co", "Co", "Co", "Co", "Co", "Co", "Co", "Co", "Co", "Co", "Co", "Co", "Co", "Co", "Co", "Co", "Co", "Co", "Co", "Co", "Co", "Co", "Co", "Co", "Co", "Co", "Co", "Co", "Co", "Co", "Co", "Co", "Co", "Co", "Co", "Co", "Co", "Co", "Co", "Co", "W"], "cell": [[7.453895, -2.484632, 0.0], [2.484632, 7.453895, 0.0], [0.041411, -0.082821, 18.012229]], "positions": [[7.014619, 2.090584, 14.547686], [2.015544, 2.191514, 14.392944], [2.035378, 4.743093, 14.57521], [4.591625, 2.176642, 14.564328], [6.911409, -0.31649, 14.56121], [8.230363, 3.440175, 16.243065], [3.251034, 3.404986, 16.25555], [5.762832, 0.937294, 16.353647], [0.812411, 0.942379, 16.240776], [0.794689, 3.397051, 16.253958], [1.986599, 7.247358, 0.002094], [6.969031, -0.248738, 0.008973], [6.980934, 2.265844, 0.009605], [1.990639, 2.256214, 0.006331], [1.969477, 4.738194, 0.001648], [0.774007, 1.014468, 1.771512], [0.763501, 3.48077, 1.774134], [8.202748, 3.522758, 1.773162], [3.209764, 3.496334, 1.772179], [5.71886, 1.013771, 1.693211], [1.99013, 2.251968, 3.63321], [1.987477, 4.815407, 3.475174], [2.069141, 7.230519, 3.474896], [6.918557, -0.232984, 3.444407], [6.964994, 2.209961, 3.445976], [3.243473, 5.950242, 12.658407], [7.776284, -0.537052, 12.477165], [7.255984, 3.047844, 12.485628], [9.13646, 1.430117, 12.496518], [3.672914, 2.55181, 12.503983], [7.439566, 1.238174, 10.795705], [1.997884, 2.244451, 10.704061], [8.970189, 3.248341, 10.81666], [3.47031, 4.249746, 10.80558], [7.96523, -2.253328, 10.811656], [9.191811, 1.523559, 9.040397], [3.745197, 2.505247, 9.032803], [3.232675, 5.969947, 9.038708], [7.695237, -0.502741, 9.034829], [7.22252, 2.977578, 9.034119], [3.460075, 4.257401, 7.257219], [5.473281, 2.743339, 7.293254], [7.45889, 1.248186, 7.293877], [1.990715, 2.246056, 7.354057], [8.972566, 3.261105, 7.256247], [7.816144, -0.589334, 5.542151], [7.308656, 3.103061, 5.544741], [9.08214, 1.446266, 5.549504], [3.61887, 2.593984, 5.544859], [3.235795, 5.976433, 5.37343], [2.04811, -0.396604, 14.548175], [6.984464, 4.675982, 14.392906], [4.523071, -0.228376, 14.57422], [2.109041, 7.148883, 14.565188], [4.424343, 4.649505, 14.561666], [3.264733, 0.953236, 16.244437], [5.737827, -1.56059, 16.25716], [3.278469, 5.906543, 16.350688], [5.779588, 3.423461, 16.242149], [5.767527, 5.87961, 16.252378], [4.46892, 2.276188, 0.008435], [4.482244, 4.718354, 0.002685], [2.013738, -0.220983, 0.003364], [6.95985, 4.740725, 0.006364], [4.456095, -0.233391, 0.008122], [5.736564, 3.510971, 1.775441], [5.720936, 5.958378, 1.770704], [3.221939, 1.031589, 1.776627], [5.701094, -1.48441, 1.775362], [3.234246, 5.982855, 1.677977], [6.96057, 4.737227, 3.633197], [4.472727, -0.186377, 3.447083], [4.5218, 2.260075, 3.447991], [4.40156, 4.735569, 3.47288], [1.9967, -0.306651, 3.473018], [5.728499, 0.980789, 12.658641], [5.293186, 4.432565, 12.481262], [2.286741, 0.564716, 12.489891], [4.167267, -1.052833, 12.49192], [8.64048, 5.036325, 12.508291], [4.951673, 6.206688, 10.800342], [6.967408, 4.729074, 10.703968], [3.997805, 0.763374, 10.811939], [5.955711, -0.722653, 10.800836], [5.480081, 2.719298, 10.807036], [4.21506, -0.971257, 9.033689], [8.724748, 4.982377, 9.039409], [5.717372, 1.0008, 9.033638], [5.200224, 4.473963, 9.041457], [2.245875, 0.482631, 9.040888], [5.964388, -0.737556, 7.292788], [7.977272, -2.251003, 7.258424], [4.948926, 6.197899, 7.258881], [6.960116, 4.730845, 7.354244], [3.977906, 0.757273, 7.291919], [5.275598, 4.36701, 5.549331], [2.35304, 0.561733, 5.551919], [4.125801, -1.093921, 5.542906], [8.644453, 5.091543, 5.551794], [5.719712, 1.004809, 5.397198]]}}, {"cell": "Σ5(100) twist boundary with one W", "site": "in place of one Co, 0.1 Å from site 6, with like sites only 2.45 Å apart, 12 neighbours at 2.45–2.59 Å and the next at 3.45, -0.3 µB", "energy_from_the_grain_eV": 0.002, "dft_version": "0.2.0", "k_mesh": [4, 4, 2], "energy_eV": -518410.2797786496, "stress_GPa": [[1.2958, -0.0247, 0.0711], [-0.0247, 1.2832, 0.17], [0.0711, 0.17, -0.3812]], "total_site_moment_bohr_magnetons": 192.04, "start_made_by": "relaxation in the learned potential PET-OMat", "start_angstrom": {"symbols": ["Co", "Co", "Co", "Co", "Co", "Co", "Co", "Co", "Co", "Co", "Co", "Co", "Co", "Co", "Co", "Co", "Co", "Co", "Co", "Co", "Co", "Co", "Co", "Co", "Co", "Co", "Co", "Co", "Co", "Co", "Co", "Co", "Co", "Co", "Co", "Co", "Co", "Co", "Co", "Co", "Co", "Co", "Co", "Co", "Co", "Co", "Co", "Co", "Co", "Co", "Co", "Co", "Co", "Co", "Co", "W", "Co", "Co", "Co", "Co", "Co", "Co", "Co", "Co", "Co", "Co", "Co", "Co", "Co", "Co", "Co", "Co", "Co", "Co", "Co", "Co", "Co", "Co", "Co", "Co", "Co", "Co", "Co", "Co", "Co", "Co", "Co", "Co", "Co", "Co", "Co", "Co", "Co", "Co", "Co", "Co", "Co", "Co", "Co", "Co"], "cell": [[7.453895, -2.484632, 0.0], [2.484632, 7.453895, 0.0], [0.041411, -0.082821, 18.012229]], "positions": [[7.561194, 2.334458, 14.566358], [2.378545, 2.374934, 14.49607], [2.535987, 4.786709, 14.523804], [5.027899, 2.435611, 14.357693], [7.486414, -0.037912, 14.57999], [8.733836, 3.605592, 16.239892], [3.750687, 3.632395, 16.258726], [6.277402, 1.120747, 16.259014], [1.2013, 1.115394, 16.264275], [1.303498, 3.601785, 16.358231], [2.452361, 7.414069, 0.027262], [7.418476, -0.04941, 0.02712], [7.442254, 2.450653, 0.029648], [2.466541, 2.432753, 0.048727], [2.490588, 4.942672, 0.032019], [1.202343, 1.189692, 1.785577], [1.233642, 3.686269, 1.709039], [8.699914, 3.691049, 1.822798], [3.714738, 3.662077, 1.804623], [6.18461, 1.21617, 1.796588], [2.37513, 2.418626, 3.50315], [2.480631, 4.8396, 3.51071], [2.469274, 7.437053, 3.657377], [7.438356, 0.044624, 3.47945], [7.512572, 2.431342, 3.481221], [2.816672, 5.84827, 12.493229], [7.171842, -0.740908, 12.459993], [6.691308, 2.880603, 12.503077], [8.714966, 1.278841, 12.634609], [3.333067, 2.278275, 12.450074], [7.000412, 1.082269, 10.797062], [1.507147, 2.083173, 10.768059], [8.490024, 3.037296, 10.806011], [2.987009, 4.04125, 10.777133], [7.492641, -2.412401, 10.687795], [8.719617, 1.321082, 9.017695], [3.243113, 2.296673, 9.01825], [2.772687, 5.770576, 9.018153], [7.216809, -0.649042, 9.017424], [6.762957, 2.820356, 9.01728], [2.984767, 4.04077, 7.251608], [5.005022, 2.554105, 7.35166], [7.000337, 1.082831, 7.243082], [1.506423, 2.082602, 7.259886], [8.486181, 3.035659, 7.232811], [7.178578, -0.747628, 5.577139], [6.66757, 2.880471, 5.544132], [8.704623, 1.291819, 5.396412], [3.3233, 2.271118, 5.570611], [2.819677, 5.850101, 5.545823], [2.522789, -0.181667, 14.531255], [7.349582, 4.77023, 14.532756], [5.053643, -0.284799, 14.46857], [2.459203, 7.401798, 14.389521], [4.99321, 4.922199, 14.583349], [3.776834, 1.11369, 16.198681], [6.209164, -1.394023, 16.265865], [3.729889, 6.130325, 16.257935], [6.204655, 3.559222, 16.28977], [6.237551, 6.031895, 16.347809], [4.96494, 2.450978, 0.051755], [4.925418, 4.919548, 0.032668], [2.446235, -0.039475, 0.043484], [7.439189, 4.886693, 0.031142], [4.989342, -0.06158, 0.049204], [6.177037, 3.673017, 1.798365], [6.202461, 6.160855, 1.698908], [3.730761, 1.203554, 1.799419], [6.20145, -1.314186, 1.809893], [3.691444, 6.189295, 1.804208], [7.344209, 4.908127, 3.511602], [4.961444, -0.126279, 3.49959], [4.950031, 2.465014, 3.649373], [4.953537, 5.016365, 3.478088], [2.546075, -0.050147, 3.472346], [5.294017, 0.872521, 12.486795], [4.690489, 4.223951, 12.460797], [1.703532, 0.415118, 12.500285], [3.737741, -1.220574, 12.633272], [8.292598, 4.768802, 12.459323], [4.512828, 6.054028, 10.796017], [6.475431, 4.561513, 10.771902], [3.516033, 0.549052, 10.806168], [5.467832, -0.930126, 10.773267], [5.013851, 2.556208, 10.685782], [3.748187, -1.164529, 9.018112], [8.211015, 4.781465, 9.017282], [5.255737, 0.800474, 9.017899], [4.732544, 4.319717, 9.017854], [1.792162, 0.337133, 9.017802], [5.467806, -0.927789, 7.251411], [7.490183, -2.414028, 7.353211], [4.516565, 6.053166, 7.242326], [6.474183, 4.567689, 7.260486], [3.517307, 0.552696, 7.232102], [4.694211, 4.223283, 5.575241], [1.700757, 0.395087, 5.540392], [3.735891, -1.188664, 5.39423], [8.292113, 4.754159, 5.575645], [5.306189, 0.879668, 5.539549]]}, "relaxed_by_dft_angstrom": {"symbols": ["Co", "Co", "Co", "Co", "Co", "Co", "Co", "Co", "Co", "Co", "Co", "Co", "Co", "Co", "Co", "Co", "Co", "Co", "Co", "Co", "Co", "Co", "Co", "Co", "Co", "Co", "Co", "Co", "Co", "Co", "Co", "Co", "Co", "Co", "Co", "Co", "Co", "Co", "Co", "Co", "Co", "Co", "Co", "Co", "Co", "Co", "Co", "Co", "Co", "Co", "Co", "Co", "Co", "Co", "Co", "W", "Co", "Co", "Co", "Co", "Co", "Co", "Co", "Co", "Co", "Co", "Co", "Co", "Co", "Co", "Co", "Co", "Co", "Co", "Co", "Co", "Co", "Co", "Co", "Co", "Co", "Co", "Co", "Co", "Co", "Co", "Co", "Co", "Co", "Co", "Co", "Co", "Co", "Co", "Co", "Co", "Co", "Co", "Co", "Co"], "cell": [[7.453895, -2.484632, 0.0], [2.484632, 7.453895, 0.0], [0.041411, -0.082821, 18.012229]], "positions": [[7.554175, 2.341721, 14.569211], [2.37985, 2.36576, 14.482959], [2.531062, 4.790907, 14.52339], [5.016562, 2.446203, 14.338493], [7.485097, -0.037957, 14.582174], [8.73597, 3.613967, 16.235457], [3.7591, 3.649639, 16.25424], [6.285555, 1.135555, 16.264032], [1.195715, 1.121696, 16.271456], [1.309201, 3.60844, 16.357679], [2.456427, 7.424289, 0.02736], [7.421829, -0.040975, 0.02995], [7.442137, 2.458785, 0.030874], [2.465211, 2.444559, 0.05891], [2.491726, 4.949142, 0.033009], [1.202281, 1.202202, 1.792288], [1.232877, 3.696823, 1.713231], [8.703938, 3.701296, 1.825122], [3.71897, 3.673469, 1.809306], [6.188974, 1.227717, 1.797057], [2.379666, 2.430025, 3.507553], [2.484406, 4.855882, 3.509232], [2.477644, 7.448095, 3.665013], [7.436961, 0.056631, 3.487667], [7.518424, 2.444184, 3.484789], [2.810535, 5.836068, 12.482762], [7.170646, -0.743022, 12.461223], [6.691957, 2.876234, 12.500674], [8.71282, 1.268796, 12.623507], [3.327875, 2.279942, 12.433664], [6.997979, 1.073031, 10.79177], [1.50181, 2.072426, 10.760989], [8.486169, 3.029938, 10.801777], [2.98201, 4.032073, 10.766178], [7.489339, -2.421011, 10.683328], [8.714846, 1.308979, 9.014053], [3.243245, 2.286155, 9.016655], [2.767887, 5.761535, 9.015203], [7.215619, -0.659486, 9.013243], [6.761545, 2.809838, 9.014695], [2.982383, 4.028137, 7.253931], [5.000104, 2.544561, 7.35104], [6.996461, 1.071522, 7.24397], [1.504307, 2.070836, 7.261222], [8.483083, 3.024985, 7.233129], [7.180023, -0.753053, 5.578438], [6.666752, 2.864262, 5.551408], [8.7047, 1.279777, 5.39994], [3.319, 2.262639, 5.575979], [2.810732, 5.835075, 5.55536], [2.529104, -0.17415, 14.533525], [7.362055, 4.788196, 14.534448], [5.051078, -0.253159, 14.465315], [2.478177, 7.394465, 14.39009], [5.000153, 4.931483, 14.576769], [3.777342, 1.124469, 16.195747], [6.2115, -1.382795, 16.267966], [3.730742, 6.135387, 16.262983], [6.21014, 3.568036, 16.291365], [6.239173, 6.036199, 16.360126], [4.969032, 2.469193, 0.062244], [4.92963, 4.924533, 0.034892], [2.44296, -0.038155, 0.052789], [7.446968, 4.898377, 0.034329], [4.991101, -0.050512, 0.057892], [6.178787, 3.684275, 1.803682], [6.202852, 6.169465, 1.698569], [3.731862, 1.215054, 1.808247], [6.206914, -1.299821, 1.814136], [3.697563, 6.197083, 1.809642], [7.352456, 4.921678, 3.50846], [4.962698, -0.110707, 3.497493], [4.960501, 2.4758, 3.659076], [4.957953, 5.0237, 3.48382], [2.546128, -0.042249, 3.477134], [5.287739, 0.859365, 12.466459], [4.689045, 4.223065, 12.457896], [1.704006, 0.409036, 12.4975], [3.735863, -1.232492, 12.630128], [8.291832, 4.767111, 12.455429], [4.50968, 6.043786, 10.794294], [6.473153, 4.554025, 10.768201], [3.511288, 0.538109, 10.801371], [5.468233, -0.939885, 10.76703], [5.010006, 2.55086, 10.67936], [3.745554, -1.17757, 9.014765], [8.211832, 4.772811, 9.015233], [5.25056, 0.791815, 9.01594], [4.732418, 4.310993, 9.013634], [1.789125, 0.324358, 9.01465], [5.465439, -0.940787, 7.250847], [7.484696, -2.424673, 7.351211], [4.514104, 6.042354, 7.241603], [6.472037, 4.555067, 7.259073], [3.514323, 0.539945, 7.231683], [4.690525, 4.217964, 5.57514], [1.701815, 0.382235, 5.546553], [3.73568, -1.20442, 5.392582], [8.286316, 4.745824, 5.5766], [5.296514, 0.862753, 5.548565]]}}], "run_times": ["r²SCAN equation of state in the DFT code (1 atoms): 20 s on 16 vCPUs (Intel Xeon).", "vibrations with the learned potential PET-OMat (108 atoms): 93 s on 16 vCPUs (AMD EPYC).", "search for sites, and vibrations, with the learned potential PET-OMat, 4 runs (88 to 108 atoms): 127 to 295 s each on 16 vCPUs (AMD EPYC).", "r²SCAN relaxation, 2 runs (108 atoms): 507 to 658 s each on 16 vCPUs (AMD EPYC).", "search for the boundary's structure with the learned potential PET-OMat, 3 runs (88 to 100 atoms): 51 to 63 s each on 16 vCPUs (AMD EPYC).", "r²SCAN relaxation, 11 runs (88 to 100 atoms): 666 to 4,050 s each on 60 vCPUs (AMD EPYC, Intel Xeon)."]}